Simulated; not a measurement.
{"series": "Quadrupole couplings: single H atoms in oxygen vacancies in amorphous In–Ga–Zn oxide (In:Ga:Zn = 3:1:1)", "what_changes": "the site", "about": "These values are gathered from the members' own records, and the series may have further members that aren't given here. A pair of members is compared in the methods that have both. The methods disagree on it if two put it in opposite orders, each by more than any stated margin, and it's otherwise too close to tell if one is within that margin. Signs are counted likewise. A percentage is null where the mean size is within the margin. Agreement between methods doesn't show that they're right.", "quantities": [{"quantity": "the size of ⁷¹Ga's C_Q at the nearest metal to an H on metal at charge −1 (with two electrons trapped on metals), in MHz", "methods_and_checks": ["Plane-wave PAW DFT in VASP 6.6.1, with the potentials In_d, Ga_d_GW, Zn, O and H, at 450 eV, in a periodic amorphous cell of about 72 metal atoms, made self-consistent at the one k-point (¼, ¼, ¼). Each run begins with a rough one in PBEsol, which in a charged cell gives a BRMIX warning, as it starts from neutral atoms. Every run is a single point at a structure that r²SCAN relaxed in our DFT code, in a cell that a learned potential had quenched. A defect's structure is a minimum from a search about one site. It needn't be the lowest there, nor its charge the stable one. The cell has one defect for about 100 O, and a uniform background cancels any charge. Its O are matched to the perfect film's by the least movement, which also names any vacant site, and a distance from the defect is from the nearest of that site and its H. r²SCAN and LAK are meta-GGAs, and HSE06 is a screened hybrid. A quadrupole coupling, as NMR sees it, is C_Q = eQV_zz/h, where V_zz is the largest principal value in size of the electric field gradient at the nucleus, with the atoms at rest and no spin. η is that tensor's asymmetry, from 0 to 1, and near 1 the sign of C_Q means little. Q is 2.85783 for ²H, −25.58 for ¹⁷O, 772 for ¹¹⁵In, 107 for ⁷¹Ga and 122 for ⁶⁷Zn, in mb (Pyykkö, Mol. Phys. 116, 1328, 2018), the last good to 8%. The cores are frozen, so their polarisation is left out. The atoms described are any H, any hydroxyl's O, the nearest metal to any H on metal and, where electrons are trapped, the nearby metal or pair of metals whose spheres gain most s electrons in r²SCAN. Beside an H, those must also match the metals that hold the electrons in our DFT code. If that leaves no O or no metal, the most changed one is added, which is that within 4 Å whose 1s level the defect moves most, up or down. In, Ga and Zn count as bonded to O within 2.65, 2.35 and 2.5 Å, and to H within 2.45, 2.2 and 2.25, and H to O within 1.3. Against PySCF's r²SCAN with all electrons in 11 small molecules, the gradients at In, Ga and Zn were on average 10 to 12% too small with the usual potentials, and 2 to 4% with semicore ones, which free the next s and p shells. With either they were about 4% too small at O, and 3% too large at H. In four cells of amorphous InGaZnO₄, semicore potentials raised In's by 10%, Ga's by 9% and Zn's by 4%. No value here is corrected for that. In five defects' cells with the usual potentials, a cutoff of 600 eV or four k-points moved an element's in r²SCAN by under 1% on average. No larger cell was tried, and no second code has repeated a film. Against seven measured couplings of Zn, Ga and O in crystalline oxides and hydroxides, r²SCAN's median miss was 20%, which misses our bar of 15%, LAK's 20% and HSE06's 18%. r²SCAN's were 20 to 26% too small at three Ga, 43% at the one Zn, and up to 17% too large at three O. With semicore potentials, which we tried afterwards, its median miss was 18%. We found none at In or H, or in a film."], "members": [{"member": "cell 1, site 112, Ga 52 (3 O and 1 H)", "note": "Its form is shallow in r²SCAN, and may ionise in a larger cell. Its form is of a sort that in HSE06 is almost never as stable as charge +1, except in Ga-rich films with no In.", "r²SCAN": 16.7, "LAK": 16.6, "HSE06": 17.2}, {"member": "cell 3, site 136, Ga 50 (4 O and 1 H)", "note": "Its form is shallow in r²SCAN, and may ionise in a larger cell. Its form leaves a lasting rearrangement of the film. Its form lies over another that a wider search found at its site. Its form is of a sort that in HSE06 is almost never as stable as charge +1, except in Ga-rich films with no In.", "r²SCAN": 13.0, "LAK": 12.9, "HSE06": 13.1}, {"member": "cell 4, site 144, Ga 47 (4 O and 1 H)", "note": "Its form is shallow in r²SCAN, and may ionise in a larger cell. Its form lies over another that a wider search found at its site. Its form is of a sort that in HSE06 is almost never as stable as charge +1, except in Ga-rich films with no In.", "r²SCAN": 25.3, "LAK": 25.4, "HSE06": 26.8}, {"member": "cell 4, site 160, Ga 51 (4 O and 1 H)", "note": "Its form lies over another that a wider search found at its site. Its form is of a sort that in HSE06 is almost never as stable as charge +1, except in Ga-rich films with no In.", "r²SCAN": 14.2, "LAK": 14.3, "HSE06": 14.4}, {"member": "cell 6, site 71, Ga 42 (3 O and 1 H)", "note": "Its form lies over another that a wider search found at its site. Its form is of a sort that in HSE06 is almost never as stable as charge +1, except in Ga-rich films with no In.", "r²SCAN": 18.7, "LAK": 18.7, "HSE06": 19.1}], "agreement": {"margin": 0.2, "all methods": {"on_each_member's_sign": {"agree": 5, "disagree": 0}, "on_each_pair's_order": {"agree": 10, "disagree": 0}}, "LAK against r²SCAN": {"on_each_member's_sign": {"agree": 5, "disagree": 0}, "on_each_pair's_order": {"agree": 10, "disagree": 0}, "mean_difference": 0.0, "mean_absolute_difference_as_percent_of_the_mean_size": 0.5, "mean_absolute_difference_in_changes_between_members_as_percent_of_their_mean_size": 2.1}, "HSE06 against r²SCAN": {"on_each_member's_sign": {"agree": 5, "disagree": 0}, "on_each_pair's_order": {"agree": 10, "disagree": 0}, "mean_difference": 0.54, "mean_absolute_difference_as_percent_of_the_mean_size": 3.1, "mean_absolute_difference_in_changes_between_members_as_percent_of_their_mean_size": 10.7}}}, {"quantity": "the size of ⁷¹Ga's C_Q at the nearest metal to an H on metal at charge +1, in MHz", "methods_and_checks": ["Plane-wave PAW DFT in VASP 6.6.1, with the potentials In_d, Ga_d_GW, Zn, O and H, at 450 eV, in a periodic amorphous cell of about 72 metal atoms, made self-consistent at the one k-point (¼, ¼, ¼). Each run begins with a rough one in PBEsol, which in a charged cell gives a BRMIX warning, as it starts from neutral atoms. Every run is a single point at a structure that r²SCAN relaxed in our DFT code, in a cell that a learned potential had quenched. A defect's structure is a minimum from a search about one site. It needn't be the lowest there, nor its charge the stable one. The cell has one defect for about 100 O, and a uniform background cancels any charge. Its O are matched to the perfect film's by the least movement, which also names any vacant site, and a distance from the defect is from the nearest of that site and its H. r²SCAN and LAK are meta-GGAs, and HSE06 is a screened hybrid. A quadrupole coupling, as NMR sees it, is C_Q = eQV_zz/h, where V_zz is the largest principal value in size of the electric field gradient at the nucleus, with the atoms at rest and no spin. η is that tensor's asymmetry, from 0 to 1, and near 1 the sign of C_Q means little. Q is 2.85783 for ²H, −25.58 for ¹⁷O, 772 for ¹¹⁵In, 107 for ⁷¹Ga and 122 for ⁶⁷Zn, in mb (Pyykkö, Mol. Phys. 116, 1328, 2018), the last good to 8%. The cores are frozen, so their polarisation is left out. The atoms described are any H, any hydroxyl's O, the nearest metal to any H on metal and, where electrons are trapped, the nearby metal or pair of metals whose spheres gain most s electrons in r²SCAN. Beside an H, those must also match the metals that hold the electrons in our DFT code. If that leaves no O or no metal, the most changed one is added, which is that within 4 Å whose 1s level the defect moves most, up or down. In, Ga and Zn count as bonded to O within 2.65, 2.35 and 2.5 Å, and to H within 2.45, 2.2 and 2.25, and H to O within 1.3. Against PySCF's r²SCAN with all electrons in 11 small molecules, the gradients at In, Ga and Zn were on average 10 to 12% too small with the usual potentials, and 2 to 4% with semicore ones, which free the next s and p shells. With either they were about 4% too small at O, and 3% too large at H. In four cells of amorphous InGaZnO₄, semicore potentials raised In's by 10%, Ga's by 9% and Zn's by 4%. No value here is corrected for that. In five defects' cells with the usual potentials, a cutoff of 600 eV or four k-points moved an element's in r²SCAN by under 1% on average. No larger cell was tried, and no second code has repeated a film. Against seven measured couplings of Zn, Ga and O in crystalline oxides and hydroxides, r²SCAN's median miss was 20%, which misses our bar of 15%, LAK's 20% and HSE06's 18%. r²SCAN's were 20 to 26% too small at three Ga, 43% at the one Zn, and up to 17% too large at three O. With semicore potentials, which we tried afterwards, its median miss was 18%. We found none at In or H, or in a film."], "members": [{"member": "cell 1, site 112, Ga 52 (4 O and 1 H)", "r²SCAN": 12.7, "LAK": 12.9, "HSE06": 13.2}, {"member": "cell 3, site 136, Ga 50 (4 O and 1 H)", "r²SCAN": 6.7, "LAK": 6.8, "HSE06": 6.8}, {"member": "cell 3, site 71, Ga 48 (3 O and 1 H)", "r²SCAN": 10.9, "LAK": 10.8, "HSE06": 11.1}, {"member": "cell 4, site 160, Ga 51 (4 O and 1 H)", "r²SCAN": 13.8, "LAK": 13.7, "HSE06": 14.2}, {"member": "cell 6, site 71, Ga 42 (3 O and 1 H)", "r²SCAN": 16.5, "LAK": 16.4, "HSE06": 16.9}, {"member": "cell 7, site 113, Ga 48 (4 O and 1 H)", "r²SCAN": 20.5, "LAK": 21.1, "HSE06": 21.4}, {"member": "cell 7, site 115, Ga 47 (3 O and 1 H)", "note": "Its form leaves a lasting rearrangement of the film.", "r²SCAN": 23.6, "LAK": 23.8, "HSE06": 24.3}, {"member": "cell 8, site 148, Ga 50 (4 O and 1 H)", "r²SCAN": 32.1, "LAK": 32.2, "HSE06": 33.0}], "agreement": {"margin": 0.2, "all methods": {"on_each_member's_sign": {"agree": 8, "disagree": 0}, "on_each_pair's_order": {"agree": 28, "disagree": 0}}, "LAK against r²SCAN": {"on_each_member's_sign": {"agree": 8, "disagree": 0}, "on_each_pair's_order": {"agree": 28, "disagree": 0}, "mean_difference": 0.113, "mean_absolute_difference_as_percent_of_the_mean_size": 1.1, "mean_absolute_difference_in_changes_between_members_as_percent_of_their_mean_size": 2.7}, "HSE06 against r²SCAN": {"on_each_member's_sign": {"agree": 8, "disagree": 0}, "on_each_pair's_order": {"agree": 28, "disagree": 0}, "mean_difference": 0.512, "mean_absolute_difference_as_percent_of_the_mean_size": 3.0, "mean_absolute_difference_in_changes_between_members_as_percent_of_their_mean_size": 3.8}}}, {"quantity": "the size of ²H's C_Q at an H on metal at charge −1 (with two electrons trapped on metals), in MHz", "methods_and_checks": ["Plane-wave PAW DFT in VASP 6.6.1, with the potentials In_d, Ga_d_GW, Zn, O and H, at 450 eV, in a periodic amorphous cell of about 72 metal atoms, made self-consistent at the one k-point (¼, ¼, ¼). Each run begins with a rough one in PBEsol, which in a charged cell gives a BRMIX warning, as it starts from neutral atoms. Every run is a single point at a structure that r²SCAN relaxed in our DFT code, in a cell that a learned potential had quenched. A defect's structure is a minimum from a search about one site. It needn't be the lowest there, nor its charge the stable one. The cell has one defect for about 100 O, and a uniform background cancels any charge. Its O are matched to the perfect film's by the least movement, which also names any vacant site, and a distance from the defect is from the nearest of that site and its H. r²SCAN and LAK are meta-GGAs, and HSE06 is a screened hybrid. A quadrupole coupling, as NMR sees it, is C_Q = eQV_zz/h, where V_zz is the largest principal value in size of the electric field gradient at the nucleus, with the atoms at rest and no spin. η is that tensor's asymmetry, from 0 to 1, and near 1 the sign of C_Q means little. Q is 2.85783 for ²H, −25.58 for ¹⁷O, 772 for ¹¹⁵In, 107 for ⁷¹Ga and 122 for ⁶⁷Zn, in mb (Pyykkö, Mol. Phys. 116, 1328, 2018), the last good to 8%. The cores are frozen, so their polarisation is left out. The atoms described are any H, any hydroxyl's O, the nearest metal to any H on metal and, where electrons are trapped, the nearby metal or pair of metals whose spheres gain most s electrons in r²SCAN. Beside an H, those must also match the metals that hold the electrons in our DFT code. If that leaves no O or no metal, the most changed one is added, which is that within 4 Å whose 1s level the defect moves most, up or down. In, Ga and Zn count as bonded to O within 2.65, 2.35 and 2.5 Å, and to H within 2.45, 2.2 and 2.25, and H to O within 1.3. Against PySCF's r²SCAN with all electrons in 11 small molecules, the gradients at In, Ga and Zn were on average 10 to 12% too small with the usual potentials, and 2 to 4% with semicore ones, which free the next s and p shells. With either they were about 4% too small at O, and 3% too large at H. In four cells of amorphous InGaZnO₄, semicore potentials raised In's by 10%, Ga's by 9% and Zn's by 4%. No value here is corrected for that. In five defects' cells with the usual potentials, a cutoff of 600 eV or four k-points moved an element's in r²SCAN by under 1% on average. No larger cell was tried, and no second code has repeated a film. Against seven measured couplings of Zn, Ga and O in crystalline oxides and hydroxides, r²SCAN's median miss was 20%, which misses our bar of 15%, LAK's 20% and HSE06's 18%. r²SCAN's were 20 to 26% too small at three Ga, 43% at the one Zn, and up to 17% too large at three O. With semicore potentials, which we tried afterwards, its median miss was 18%. We found none at In or H, or in a film."], "members": [{"member": "cell 1, site 112, H 167 (InGa)", "note": "Its form is shallow in r²SCAN, and may ionise in a larger cell. Its form is of a sort that in HSE06 is almost never as stable as charge +1, except in Ga-rich films with no In.", "r²SCAN": 0.081, "LAK": 0.085, "HSE06": 0.083}, {"member": "cell 1, site 124, H 167 (InZn)", "note": "Its form is of a sort that in HSE06 is almost never as stable as charge +1, except in Ga-rich films with no In.", "r²SCAN": 0.076, "LAK": 0.078, "HSE06": 0.079}, {"member": "cell 1, site 95, H 167 (In2Zn)", "note": "Its form is shallow in r²SCAN, and may ionise in a larger cell. Its form lies over another that a wider search found at its site. Its form is of a sort that in HSE06 is almost never as stable as charge +1, except in Ga-rich films with no In.", "r²SCAN": 0.047, "LAK": 0.049, "HSE06": 0.05}, {"member": "cell 2, site 106, H 167 (In2Ga)", "note": "Its form is shallow in r²SCAN, and may ionise in a larger cell. Its form is of a sort that in HSE06 is almost never as stable as charge +1, except in Ga-rich films with no In.", "r²SCAN": 0.027, "LAK": 0.028, "HSE06": 0.028}, {"member": "cell 2, site 159, H 167 (InZn)", "note": "Its form is shallow in r²SCAN, and may ionise in a larger cell. Its form lies over another that a wider search found at its site. Its form is of a sort that in HSE06 is almost never as stable as charge +1, except in Ga-rich films with no In.", "r²SCAN": 0.089, "LAK": 0.092, "HSE06": 0.092}, {"member": "cell 2, site 159, from a later search, H 167 (InZn)", "note": "Its form is shallow in r²SCAN, and may ionise in a larger cell. Its form is of a sort that in HSE06 is almost never as stable as charge +1, except in Ga-rich films with no In.", "r²SCAN": 0.067, "LAK": 0.069, "HSE06": 0.07}, {"member": "cell 2, site 160, H 167 (In2)", "note": "Its form is shallow in r²SCAN, and may ionise in a larger cell. Its form is of a sort that in HSE06 is almost never as stable as charge +1, except in Ga-rich films with no In.", "r²SCAN": 0.06, "LAK": 0.062, "HSE06": 0.061}, {"member": "cell 3, site 118, H 167 (InZn)", "note": "Its form is shallow in r²SCAN, and may ionise in a larger cell. Its form lies over another that a wider search found at its site. Its form is of a sort that in HSE06 is almost never as stable as charge +1, except in Ga-rich films with no In.", "r²SCAN": 0.045, "LAK": 0.046, "HSE06": 0.047}, {"member": "cell 3, site 118, from a later search, H 167 (Zn2)", "note": "Its form is shallow in r²SCAN, and may ionise in a larger cell. Its form leaves a lasting rearrangement of the film. Its form is of a sort that in HSE06 is almost never as stable as charge +1, except in Ga-rich films with no In.", "r²SCAN": 0.1, "LAK": 0.103, "HSE06": 0.104}, {"member": "cell 3, site 136, H 167 (InGa)", "note": "Its form is shallow in r²SCAN, and may ionise in a larger cell. Its form leaves a lasting rearrangement of the film. Its form lies over another that a wider search found at its site. Its form is of a sort that in HSE06 is almost never as stable as charge +1, except in Ga-rich films with no In.", "r²SCAN": 0.057, "LAK": 0.06, "HSE06": 0.058}, {"member": "cell 3, site 136, from a later search, H 167 (In)", "note": "Its form lies over another that a wider search found at its site. Its form is of a sort that in HSE06 is almost never as stable as charge +1, except in Ga-rich films with no In.", "r²SCAN": 0.068, "LAK": 0.07, "HSE06": 0.068}, {"member": "cell 3, site 71, H 167 (InZn)", "note": "Its form lies over another that a wider search found at its site. Its form is of a sort that in HSE06 is almost never as stable as charge +1, except in Ga-rich films with no In.", "r²SCAN": 0.08, "LAK": 0.083, "HSE06": 0.084}, {"member": "cell 4, site 114, H 167 (InZn)", "note": "Its form is shallow in r²SCAN, and may ionise in a larger cell. Its form lies over another that a wider search found at its site. Its form is of a sort that in HSE06 is almost never as stable as charge +1, except in Ga-rich films with no In.", "r²SCAN": 0.055, "LAK": 0.057, "HSE06": 0.057}, {"member": "cell 4, site 114, from a later search, H 167 (InZn)", "note": "Its form is shallow in r²SCAN, and may ionise in a larger cell. Its form is of a sort that in HSE06 is almost never as stable as charge +1, except in Ga-rich films with no In.", "r²SCAN": 0.041, "LAK": 0.043, "HSE06": 0.043}, {"member": "cell 4, site 144, H 167 (InGa)", "note": "Its form is shallow in r²SCAN, and may ionise in a larger cell. Its form lies over another that a wider search found at its site. Its form is of a sort that in HSE06 is almost never as stable as charge +1, except in Ga-rich films with no In.", "r²SCAN": 0.072, "LAK": 0.074, "HSE06": 0.074}, {"member": "cell 4, site 160, H 167 (In2Ga)", "note": "Its form lies over another that a wider search found at its site. Its form is of a sort that in HSE06 is almost never as stable as charge +1, except in Ga-rich films with no In.", "r²SCAN": 0.041, "LAK": 0.043, "HSE06": 0.044}, {"member": "cell 5, site 126, H 167 (In3)", "note": "Its form is shallow in r²SCAN, and may ionise in a larger cell. Its form lies over another that a wider search found at its site. Its form is of a sort that in HSE06 is almost never as stable as charge +1, except in Ga-rich films with no In.", "r²SCAN": 0.045, "LAK": 0.047, "HSE06": 0.047}, {"member": "cell 5, site 99, H 167 (In2)", "note": "Its form is shallow in r²SCAN, and may ionise in a larger cell. Its form leaves a lasting rearrangement of the film. Its form is of a sort that in HSE06 is almost never as stable as charge +1, except in Ga-rich films with no In.", "r²SCAN": 0.039, "LAK": 0.04, "HSE06": 0.039}, {"member": "cell 6, site 152, H 167 (InZn2)", "note": "Its form is shallow in r²SCAN, and may ionise in a larger cell. Its form is of a sort that in HSE06 is almost never as stable as charge +1, except in Ga-rich films with no In.", "r²SCAN": 0.046, "LAK": 0.047, "HSE06": 0.048}, {"member": "cell 6, site 71, H 167 (Ga)", "note": "Its form lies over another that a wider search found at its site. Its form is of a sort that in HSE06 is almost never as stable as charge +1, except in Ga-rich films with no In.", "r²SCAN": 0.08, "LAK": 0.083, "HSE06": 0.08}, {"member": "cell 6, site 71, from a later search, H 167 (InZn)", "note": "Its form is shallow in r²SCAN, and may ionise in a larger cell. Its form is of a sort that in HSE06 is almost never as stable as charge +1, except in Ga-rich films with no In.", "r²SCAN": 0.056, "LAK": 0.058, "HSE06": 0.059}, {"member": "cell 6, site 84, H 167 (In2)", "note": "Its form is shallow in r²SCAN, and may ionise in a larger cell. Its form lies over another that a wider search found at its site. Its form is of a sort that in HSE06 is almost never as stable as charge +1, except in Ga-rich films with no In.", "r²SCAN": 0.021, "LAK": 0.022, "HSE06": 0.022}, {"member": "cell 6, site 84, from a later search, H 167 (InZn)", "note": "Its form is shallow in r²SCAN, and may ionise in a larger cell. Its form is of a sort that in HSE06 is almost never as stable as charge +1, except in Ga-rich films with no In.", "r²SCAN": 0.056, "LAK": 0.059, "HSE06": 0.058}, {"member": "cell 7, site 113, H 167 (In)", "note": "Its form lies over another that a wider search found at its site. Its form is of a sort that in HSE06 is almost never as stable as charge +1, except in Ga-rich films with no In.", "r²SCAN": 0.056, "LAK": 0.059, "HSE06": 0.056}, {"member": "cell 7, site 113, from a later search, H 167 (InZn)", "note": "Its form leaves a lasting rearrangement of the film. Its form is of a sort that in HSE06 is almost never as stable as charge +1, except in Ga-rich films with no In.", "r²SCAN": 0.054, "LAK": 0.056, "HSE06": 0.056}, {"member": "cell 7, site 115, H 167 (In2Zn)", "note": "Its form is shallow in r²SCAN, and may ionise in a larger cell. Its form lies over another that a wider search found at its site. Its form is of a sort that in HSE06 is almost never as stable as charge +1, except in Ga-rich films with no In. Its form relaxes to another structure in HSE06.", "r²SCAN": 0.053, "LAK": 0.055, "HSE06": 0.055}, {"member": "cell 7, site 151, H 167 (In2)", "note": "Its form is shallow in r²SCAN, and may ionise in a larger cell. Its form lies over another that a wider search found at its site. Its form is of a sort that in HSE06 is almost never as stable as charge +1, except in Ga-rich films with no In.", "r²SCAN": 0.057, "LAK": 0.06, "HSE06": 0.057}, {"member": "cell 7, site 151, from a later search, H 167 (In2)", "note": "Its form is shallow in r²SCAN, and may ionise in a larger cell. Its form lies over another that a wider search found at its site. Its form is of a sort that in HSE06 is almost never as stable as charge +1, except in Ga-rich films with no In.", "r²SCAN": 0.053, "LAK": 0.055, "HSE06": 0.053}, {"member": "cell 8, site 108, H 167 (InZn)", "note": "Its form is shallow in r²SCAN, and may ionise in a larger cell. Its form lies over another that a wider search found at its site. Its form is of a sort that in HSE06 is almost never as stable as charge +1, except in Ga-rich films with no In.", "r²SCAN": 0.072, "LAK": 0.074, "HSE06": 0.073}, {"member": "cell 8, site 108, from a later search, H 167 (InZn)", "note": "Its form is shallow in r²SCAN, and may ionise in a larger cell. Its form is of a sort that in HSE06 is almost never as stable as charge +1, except in Ga-rich films with no In.", "r²SCAN": 0.094, "LAK": 0.097, "HSE06": 0.097}], "agreement": {"margin": 0.002, "all methods": {"on_each_member's_sign": {"agree": 30, "disagree": 0}, "on_each_pair's_order": {"agree": 389, "disagree": 0, "too_close_to_tell": 46}}, "LAK against r²SCAN": {"on_each_member's_sign": {"agree": 30, "disagree": 0}, "on_each_pair's_order": {"agree": 395, "disagree": 0, "too_close_to_tell": 40}, "mean_difference": 0.0022, "mean_absolute_difference_as_percent_of_the_mean_size": 3.7, "mean_absolute_difference_in_changes_between_members_as_percent_of_their_mean_size": 3.8}, "HSE06 against r²SCAN": {"on_each_member's_sign": {"agree": 30, "disagree": 0}, "on_each_pair's_order": {"agree": 391, "disagree": 0, "too_close_to_tell": 44}, "mean_difference": 0.0018, "mean_absolute_difference_as_percent_of_the_mean_size": 3.0, "mean_absolute_difference_in_changes_between_members_as_percent_of_their_mean_size": 6.4}}}, {"quantity": "the size of ²H's C_Q at an H on metal at charge +1, in MHz", "methods_and_checks": ["Plane-wave PAW DFT in VASP 6.6.1, with the potentials In_d, Ga_d_GW, Zn, O and H, at 450 eV, in a periodic amorphous cell of about 72 metal atoms, made self-consistent at the one k-point (¼, ¼, ¼). Each run begins with a rough one in PBEsol, which in a charged cell gives a BRMIX warning, as it starts from neutral atoms. Every run is a single point at a structure that r²SCAN relaxed in our DFT code, in a cell that a learned potential had quenched. A defect's structure is a minimum from a search about one site. It needn't be the lowest there, nor its charge the stable one. The cell has one defect for about 100 O, and a uniform background cancels any charge. Its O are matched to the perfect film's by the least movement, which also names any vacant site, and a distance from the defect is from the nearest of that site and its H. r²SCAN and LAK are meta-GGAs, and HSE06 is a screened hybrid. A quadrupole coupling, as NMR sees it, is C_Q = eQV_zz/h, where V_zz is the largest principal value in size of the electric field gradient at the nucleus, with the atoms at rest and no spin. η is that tensor's asymmetry, from 0 to 1, and near 1 the sign of C_Q means little. Q is 2.85783 for ²H, −25.58 for ¹⁷O, 772 for ¹¹⁵In, 107 for ⁷¹Ga and 122 for ⁶⁷Zn, in mb (Pyykkö, Mol. Phys. 116, 1328, 2018), the last good to 8%. The cores are frozen, so their polarisation is left out. The atoms described are any H, any hydroxyl's O, the nearest metal to any H on metal and, where electrons are trapped, the nearby metal or pair of metals whose spheres gain most s electrons in r²SCAN. Beside an H, those must also match the metals that hold the electrons in our DFT code. If that leaves no O or no metal, the most changed one is added, which is that within 4 Å whose 1s level the defect moves most, up or down. In, Ga and Zn count as bonded to O within 2.65, 2.35 and 2.5 Å, and to H within 2.45, 2.2 and 2.25, and H to O within 1.3. Against PySCF's r²SCAN with all electrons in 11 small molecules, the gradients at In, Ga and Zn were on average 10 to 12% too small with the usual potentials, and 2 to 4% with semicore ones, which free the next s and p shells. With either they were about 4% too small at O, and 3% too large at H. In four cells of amorphous InGaZnO₄, semicore potentials raised In's by 10%, Ga's by 9% and Zn's by 4%. No value here is corrected for that. In five defects' cells with the usual potentials, a cutoff of 600 eV or four k-points moved an element's in r²SCAN by under 1% on average. No larger cell was tried, and no second code has repeated a film. Against seven measured couplings of Zn, Ga and O in crystalline oxides and hydroxides, r²SCAN's median miss was 20%, which misses our bar of 15%, LAK's 20% and HSE06's 18%. r²SCAN's were 20 to 26% too small at three Ga, 43% at the one Zn, and up to 17% too large at three O. With semicore potentials, which we tried afterwards, its median miss was 18%. We found none at In or H, or in a film."], "members": [{"member": "cell 1, site 112, H 167 (InGa)", "r²SCAN": 0.056, "LAK": 0.058, "HSE06": 0.058}, {"member": "cell 1, site 124, H 167 (In2)", "r²SCAN": 0.062, "LAK": 0.065, "HSE06": 0.064}, {"member": "cell 1, site 95, H 167 (In2Zn)", "note": "Its form leaves a lasting rearrangement of the film.", "r²SCAN": 0.053, "LAK": 0.055, "HSE06": 0.054}, {"member": "cell 2, site 106, H 167 (In3)", "r²SCAN": 0.045, "LAK": 0.047, "HSE06": 0.046}, {"member": "cell 2, site 159, H 167 (InZn)", "r²SCAN": 0.029, "LAK": 0.03, "HSE06": 0.03}, {"member": "cell 2, site 160, H 167 (In2)", "r²SCAN": 0.065, "LAK": 0.067, "HSE06": 0.066}, {"member": "cell 3, site 118, H 167 (InZn)", "r²SCAN": 0.046, "LAK": 0.047, "HSE06": 0.049}, {"member": "cell 3, site 136, H 167 (InGa)", "r²SCAN": 0.054, "LAK": 0.056, "HSE06": 0.056}, {"member": "cell 3, site 71, H 167 (InGa)", "r²SCAN": 0.082, "LAK": 0.085, "HSE06": 0.084}, {"member": "cell 4, site 114, H 167 (In2)", "note": "Its form leaves a lasting rearrangement of the film.", "r²SCAN": 0.061, "LAK": 0.063, "HSE06": 0.062}, {"member": "cell 4, site 144, H 167 (InZn)", "r²SCAN": 0.06, "LAK": 0.062, "HSE06": 0.063}, {"member": "cell 4, site 160, H 167 (InGa)", "r²SCAN": 0.016, "LAK": 0.016, "HSE06": 0.017}, {"member": "cell 5, site 107, H 167 (In2)", "r²SCAN": 0.029, "LAK": 0.031, "HSE06": 0.03}, {"member": "cell 5, site 126, H 167 (In2)", "note": "Its form leaves a lasting rearrangement of the film.", "r²SCAN": 0.048, "LAK": 0.05, "HSE06": 0.05}, {"member": "cell 5, site 99, H 167 (In2)", "r²SCAN": 0.04, "LAK": 0.042, "HSE06": 0.041}, {"member": "cell 6, site 152, H 167 (InZn2)", "r²SCAN": 0.05, "LAK": 0.051, "HSE06": 0.051}, {"member": "cell 6, site 71, H 167 (InGa)", "r²SCAN": 0.059, "LAK": 0.061, "HSE06": 0.059}, {"member": "cell 6, site 84, H 167 (In2)", "r²SCAN": 0.046, "LAK": 0.048, "HSE06": 0.048}, {"member": "cell 7, site 113, H 167 (InGa)", "r²SCAN": 0.055, "LAK": 0.057, "HSE06": 0.057}, {"member": "cell 7, site 115, H 167 (InGa)", "note": "Its form leaves a lasting rearrangement of the film.", "r²SCAN": 0.088, "LAK": 0.092, "HSE06": 0.09}, {"member": "cell 7, site 151, H 167 (In3)", "r²SCAN": 0.023, "LAK": 0.024, "HSE06": 0.024}, {"member": "cell 8, site 108, H 167 (InZn)", "r²SCAN": 0.051, "LAK": 0.053, "HSE06": 0.053}, {"member": "cell 8, site 110, H 167 (Zn2)", "r²SCAN": 0.049, "LAK": 0.05, "HSE06": 0.052}, {"member": "cell 8, site 148, H 167 (Ga)", "r²SCAN": 0.071, "LAK": 0.075, "HSE06": 0.072}], "agreement": {"margin": 0.002, "all methods": {"on_each_member's_sign": {"agree": 24, "disagree": 0}, "on_each_pair's_order": {"agree": 248, "disagree": 0, "too_close_to_tell": 28}}, "LAK against r²SCAN": {"on_each_member's_sign": {"agree": 24, "disagree": 0}, "on_each_pair's_order": {"agree": 252, "disagree": 0, "too_close_to_tell": 24}, "mean_difference": 0.00196, "mean_absolute_difference_as_percent_of_the_mean_size": 3.8, "mean_absolute_difference_in_changes_between_members_as_percent_of_their_mean_size": 4.9}, "HSE06 against r²SCAN": {"on_each_member's_sign": {"agree": 24, "disagree": 0}, "on_each_pair's_order": {"agree": 249, "disagree": 0, "too_close_to_tell": 27}, "mean_difference": 0.00158, "mean_absolute_difference_as_percent_of_the_mean_size": 3.1, "mean_absolute_difference_in_changes_between_members_as_percent_of_their_mean_size": 4.4}}}, {"quantity": "the size of ¹¹⁵In's C_Q at a metal with a share of the trapped electrons at charge −1 (with two electrons trapped on metals), in MHz", "methods_and_checks": ["Plane-wave PAW DFT in VASP 6.6.1, with the potentials In_d, Ga_d_GW, Zn, O and H, at 450 eV, in a periodic amorphous cell of about 72 metal atoms, made self-consistent at the one k-point (¼, ¼, ¼). Each run begins with a rough one in PBEsol, which in a charged cell gives a BRMIX warning, as it starts from neutral atoms. Every run is a single point at a structure that r²SCAN relaxed in our DFT code, in a cell that a learned potential had quenched. A defect's structure is a minimum from a search about one site. It needn't be the lowest there, nor its charge the stable one. The cell has one defect for about 100 O, and a uniform background cancels any charge. Its O are matched to the perfect film's by the least movement, which also names any vacant site, and a distance from the defect is from the nearest of that site and its H. r²SCAN and LAK are meta-GGAs, and HSE06 is a screened hybrid. A quadrupole coupling, as NMR sees it, is C_Q = eQV_zz/h, where V_zz is the largest principal value in size of the electric field gradient at the nucleus, with the atoms at rest and no spin. η is that tensor's asymmetry, from 0 to 1, and near 1 the sign of C_Q means little. Q is 2.85783 for ²H, −25.58 for ¹⁷O, 772 for ¹¹⁵In, 107 for ⁷¹Ga and 122 for ⁶⁷Zn, in mb (Pyykkö, Mol. Phys. 116, 1328, 2018), the last good to 8%. The cores are frozen, so their polarisation is left out. The atoms described are any H, any hydroxyl's O, the nearest metal to any H on metal and, where electrons are trapped, the nearby metal or pair of metals whose spheres gain most s electrons in r²SCAN. Beside an H, those must also match the metals that hold the electrons in our DFT code. If that leaves no O or no metal, the most changed one is added, which is that within 4 Å whose 1s level the defect moves most, up or down. In, Ga and Zn count as bonded to O within 2.65, 2.35 and 2.5 Å, and to H within 2.45, 2.2 and 2.25, and H to O within 1.3. Against PySCF's r²SCAN with all electrons in 11 small molecules, the gradients at In, Ga and Zn were on average 10 to 12% too small with the usual potentials, and 2 to 4% with semicore ones, which free the next s and p shells. With either they were about 4% too small at O, and 3% too large at H. In four cells of amorphous InGaZnO₄, semicore potentials raised In's by 10%, Ga's by 9% and Zn's by 4%. No value here is corrected for that. In five defects' cells with the usual potentials, a cutoff of 600 eV or four k-points moved an element's in r²SCAN by under 1% on average. No larger cell was tried, and no second code has repeated a film. Against seven measured couplings of Zn, Ga and O in crystalline oxides and hydroxides, r²SCAN's median miss was 20%, which misses our bar of 15%, LAK's 20% and HSE06's 18%. r²SCAN's were 20 to 26% too small at three Ga, 43% at the one Zn, and up to 17% too large at three O. With semicore potentials, which we tried afterwards, its median miss was 18%. We found none at In or H, or in a film."], "members": [{"member": "cell 1, site 112, In 12 (3 O)", "note": "Its form is shallow in r²SCAN, and may ionise in a larger cell. Its form is of a sort that in HSE06 is almost never as stable as charge +1, except in Ga-rich films with no In.", "r²SCAN": 277.0, "LAK": 291.0, "HSE06": 294.0}, {"member": "cell 1, site 124, In 21 (4 O)", "note": "Its form is of a sort that in HSE06 is almost never as stable as charge +1, except in Ga-rich films with no In.", "r²SCAN": 170.0, "LAK": 181.0, "HSE06": 182.0}, {"member": "cell 1, site 124, In 25 (4 O)", "note": "Its form is of a sort that in HSE06 is almost never as stable as charge +1, except in Ga-rich films with no In.", "r²SCAN": 208.0, "LAK": 225.0, "HSE06": 223.0}, {"member": "cell 1, site 95, In 11 (3 O)", "note": "Its form is shallow in r²SCAN, and may ionise in a larger cell. Its form lies over another that a wider search found at its site. Its form is of a sort that in HSE06 is almost never as stable as charge +1, except in Ga-rich films with no In.", "r²SCAN": 284.0, "LAK": 285.0, "HSE06": 296.0}, {"member": "cell 1, site 95, In 26 (4 O)", "note": "Its form is shallow in r²SCAN, and may ionise in a larger cell. Its form lies over another that a wider search found at its site. Its form is of a sort that in HSE06 is almost never as stable as charge +1, except in Ga-rich films with no In.", "r²SCAN": 241.0, "LAK": 255.0, "HSE06": 260.0}, {"member": "cell 2, site 106, In 13 (4 O)", "note": "Its form is shallow in r²SCAN, and may ionise in a larger cell. Its form is of a sort that in HSE06 is almost never as stable as charge +1, except in Ga-rich films with no In.", "r²SCAN": 161.0, "LAK": 164.0, "HSE06": 169.0}, {"member": "cell 2, site 106, In 29 (5 O)", "note": "Its form is shallow in r²SCAN, and may ionise in a larger cell. Its form is of a sort that in HSE06 is almost never as stable as charge +1, except in Ga-rich films with no In.", "r²SCAN": 181.0, "LAK": 187.0, "HSE06": 192.0}, {"member": "cell 2, site 159, In 30 (4 O)", "note": "Its form is shallow in r²SCAN, and may ionise in a larger cell. Its form lies over another that a wider search found at its site. Its form is of a sort that in HSE06 is almost never as stable as charge +1, except in Ga-rich films with no In.", "r²SCAN": 201.0, "LAK": 209.0, "HSE06": 216.0}, {"member": "cell 2, site 159, from a later search, In 30 (4 O)", "note": "Its form is shallow in r²SCAN, and may ionise in a larger cell. Its form is of a sort that in HSE06 is almost never as stable as charge +1, except in Ga-rich films with no In.", "r²SCAN": 320.0, "LAK": 331.0, "HSE06": 343.0}, {"member": "cell 2, site 160, In 31 (4 O)", "note": "Its form is shallow in r²SCAN, and may ionise in a larger cell. Its form is of a sort that in HSE06 is almost never as stable as charge +1, except in Ga-rich films with no In.", "r²SCAN": 326.0, "LAK": 329.0, "HSE06": 343.0}, {"member": "cell 3, site 118, In 22 (4 O)", "note": "Its form is shallow in r²SCAN, and may ionise in a larger cell. Its form lies over another that a wider search found at its site. Its form is of a sort that in HSE06 is almost never as stable as charge +1, except in Ga-rich films with no In.", "r²SCAN": 292.0, "LAK": 296.0, "HSE06": 306.0}, {"member": "cell 3, site 118, from a later search, In 22 (4 O)", "note": "Its form is shallow in r²SCAN, and may ionise in a larger cell. Its form leaves a lasting rearrangement of the film. Its form is of a sort that in HSE06 is almost never as stable as charge +1, except in Ga-rich films with no In.", "r²SCAN": 350.0, "LAK": 354.0, "HSE06": 368.0}, {"member": "cell 3, site 136, In 10 (4 O)", "note": "Its form is shallow in r²SCAN, and may ionise in a larger cell. Its form leaves a lasting rearrangement of the film. Its form lies over another that a wider search found at its site. Its form is of a sort that in HSE06 is almost never as stable as charge +1, except in Ga-rich films with no In.", "r²SCAN": 263.0, "LAK": 269.0, "HSE06": 280.0}, {"member": "cell 3, site 136, from a later search, In 10 (4 O)", "note": "Its form lies over another that a wider search found at its site. Its form is of a sort that in HSE06 is almost never as stable as charge +1, except in Ga-rich films with no In.", "r²SCAN": 232.0, "LAK": 233.0, "HSE06": 240.0}, {"member": "cell 3, site 71, In 30 (4 O)", "note": "Its form lies over another that a wider search found at its site. Its form is of a sort that in HSE06 is almost never as stable as charge +1, except in Ga-rich films with no In.", "r²SCAN": 212.0, "LAK": 225.0, "HSE06": 226.0}, {"member": "cell 4, site 114, from a later search, In 5 (3 O)", "note": "Its form is shallow in r²SCAN, and may ionise in a larger cell. Its form is of a sort that in HSE06 is almost never as stable as charge +1, except in Ga-rich films with no In.", "r²SCAN": 343.0, "LAK": 355.0, "HSE06": 363.0}, {"member": "cell 4, site 160, In 7 (4 O and 1 H)", "note": "Its form lies over another that a wider search found at its site. Its form is of a sort that in HSE06 is almost never as stable as charge +1, except in Ga-rich films with no In.", "r²SCAN": 215.0, "LAK": 219.0, "HSE06": 230.0}, {"member": "cell 5, site 126, In 30 (3 O)", "note": "Its form is shallow in r²SCAN, and may ionise in a larger cell. Its form lies over another that a wider search found at its site. Its form is of a sort that in HSE06 is almost never as stable as charge +1, except in Ga-rich films with no In.", "r²SCAN": 294.0, "LAK": 299.0, "HSE06": 313.0}, {"member": "cell 5, site 99, In 34 (4 O)", "note": "Its form is shallow in r²SCAN, and may ionise in a larger cell. Its form leaves a lasting rearrangement of the film. Its form is of a sort that in HSE06 is almost never as stable as charge +1, except in Ga-rich films with no In.", "r²SCAN": 237.0, "LAK": 256.0, "HSE06": 268.0}, {"member": "cell 6, site 152, In 34 (4 O)", "note": "Its form is shallow in r²SCAN, and may ionise in a larger cell. Its form is of a sort that in HSE06 is almost never as stable as charge +1, except in Ga-rich films with no In.", "r²SCAN": 275.0, "LAK": 292.0, "HSE06": 301.0}, {"member": "cell 6, site 71, In 27 (4 O)", "note": "Its form lies over another that a wider search found at its site. Its form is of a sort that in HSE06 is almost never as stable as charge +1, except in Ga-rich films with no In.", "r²SCAN": 317.0, "LAK": 329.0, "HSE06": 337.0}, {"member": "cell 6, site 71, In 28 (4 O)", "note": "Its form lies over another that a wider search found at its site. Its form is of a sort that in HSE06 is almost never as stable as charge +1, except in Ga-rich films with no In.", "r²SCAN": 197.0, "LAK": 202.0, "HSE06": 208.0}, {"member": "cell 6, site 71, from a later search, In 27 (4 O)", "note": "Its form is shallow in r²SCAN, and may ionise in a larger cell. Its form is of a sort that in HSE06 is almost never as stable as charge +1, except in Ga-rich films with no In.", "r²SCAN": 353.0, "LAK": 353.0, "HSE06": 374.0}, {"member": "cell 6, site 84, In 36 (4 O)", "note": "Its form is shallow in r²SCAN, and may ionise in a larger cell. Its form lies over another that a wider search found at its site. Its form is of a sort that in HSE06 is almost never as stable as charge +1, except in Ga-rich films with no In.", "r²SCAN": 393.0, "LAK": 408.0, "HSE06": 418.0}, {"member": "cell 6, site 84, from a later search, In 22 (5 O)", "note": "Its form is shallow in r²SCAN, and may ionise in a larger cell. Its form is of a sort that in HSE06 is almost never as stable as charge +1, except in Ga-rich films with no In.", "r²SCAN": 64.0, "LAK": 60.0, "HSE06": 63.0}, {"member": "cell 6, site 84, from a later search, In 36 (4 O)", "note": "Its form is shallow in r²SCAN, and may ionise in a larger cell. Its form is of a sort that in HSE06 is almost never as stable as charge +1, except in Ga-rich films with no In.", "r²SCAN": 233.0, "LAK": 238.0, "HSE06": 247.0}, {"member": "cell 7, site 113, In 37 (4 O)", "note": "Its form lies over another that a wider search found at its site. Its form is of a sort that in HSE06 is almost never as stable as charge +1, except in Ga-rich films with no In.", "r²SCAN": 302.0, "LAK": 321.0, "HSE06": 324.0}, {"member": "cell 7, site 113, from a later search, In 36 (3 O and 1 H)", "note": "Its form leaves a lasting rearrangement of the film. Its form is of a sort that in HSE06 is almost never as stable as charge +1, except in Ga-rich films with no In.", "r²SCAN": 505.0, "LAK": 514.0, "HSE06": 539.0}, {"member": "cell 7, site 151, In 11 (3 O)", "note": "Its form is shallow in r²SCAN, and may ionise in a larger cell. Its form lies over another that a wider search found at its site. Its form is of a sort that in HSE06 is almost never as stable as charge +1, except in Ga-rich films with no In.", "r²SCAN": 305.0, "LAK": 322.0, "HSE06": 334.0}, {"member": "cell 7, site 151, In 26 (5 O)", "note": "Its form is shallow in r²SCAN, and may ionise in a larger cell. Its form lies over another that a wider search found at its site. Its form is of a sort that in HSE06 is almost never as stable as charge +1, except in Ga-rich films with no In.", "r²SCAN": 177.0, "LAK": 182.0, "HSE06": 189.0}, {"member": "cell 7, site 151, from a later search, In 5 (3 O)", "note": "Its form is shallow in r²SCAN, and may ionise in a larger cell. Its form lies over another that a wider search found at its site. Its form is of a sort that in HSE06 is almost never as stable as charge +1, except in Ga-rich films with no In.", "r²SCAN": 239.0, "LAK": 255.0, "HSE06": 258.0}, {"member": "cell 8, site 108, In 22 (3 O)", "note": "Its form is shallow in r²SCAN, and may ionise in a larger cell. Its form lies over another that a wider search found at its site. Its form is of a sort that in HSE06 is almost never as stable as charge +1, except in Ga-rich films with no In.", "r²SCAN": 243.0, "LAK": 246.0, "HSE06": 258.0}, {"member": "cell 8, site 108, from a later search, In 22 (4 O)", "note": "Its form is shallow in r²SCAN, and may ionise in a larger cell. Its form is of a sort that in HSE06 is almost never as stable as charge +1, except in Ga-rich films with no In.", "r²SCAN": 458.0, "LAK": 465.0, "HSE06": 483.0}], "agreement": {"margin": 2.0, "all methods": {"on_each_member's_sign": {"agree": 33, "disagree": 0}, "on_each_pair's_order": {"agree": 506, "disagree": 7, "too_close_to_tell": 15}}, "LAK against r²SCAN": {"on_each_member's_sign": {"agree": 33, "disagree": 0}, "on_each_pair's_order": {"agree": 506, "disagree": 6, "too_close_to_tell": 16}, "mean_difference": 8.55, "mean_absolute_difference_as_percent_of_the_mean_size": 3.3, "mean_absolute_difference_in_changes_between_members_as_percent_of_their_mean_size": 7.4}, "HSE06 against r²SCAN": {"on_each_member's_sign": {"agree": 33, "disagree": 0}, "on_each_pair's_order": {"agree": 516, "disagree": 3, "too_close_to_tell": 9}, "mean_difference": 17.5, "mean_absolute_difference_as_percent_of_the_mean_size": 6.5, "mean_absolute_difference_in_changes_between_members_as_percent_of_their_mean_size": 8.2}}}, {"quantity": "the size of ¹⁷O's C_Q at the most changed O within 4 Å at charge +1, in MHz", "methods_and_checks": ["Plane-wave PAW DFT in VASP 6.6.1, with the potentials In_d, Ga_d_GW, Zn, O and H, at 450 eV, in a periodic amorphous cell of about 72 metal atoms, made self-consistent at the one k-point (¼, ¼, ¼). Each run begins with a rough one in PBEsol, which in a charged cell gives a BRMIX warning, as it starts from neutral atoms. Every run is a single point at a structure that r²SCAN relaxed in our DFT code, in a cell that a learned potential had quenched. A defect's structure is a minimum from a search about one site. It needn't be the lowest there, nor its charge the stable one. The cell has one defect for about 100 O, and a uniform background cancels any charge. Its O are matched to the perfect film's by the least movement, which also names any vacant site, and a distance from the defect is from the nearest of that site and its H. r²SCAN and LAK are meta-GGAs, and HSE06 is a screened hybrid. A quadrupole coupling, as NMR sees it, is C_Q = eQV_zz/h, where V_zz is the largest principal value in size of the electric field gradient at the nucleus, with the atoms at rest and no spin. η is that tensor's asymmetry, from 0 to 1, and near 1 the sign of C_Q means little. Q is 2.85783 for ²H, −25.58 for ¹⁷O, 772 for ¹¹⁵In, 107 for ⁷¹Ga and 122 for ⁶⁷Zn, in mb (Pyykkö, Mol. Phys. 116, 1328, 2018), the last good to 8%. The cores are frozen, so their polarisation is left out. The atoms described are any H, any hydroxyl's O, the nearest metal to any H on metal and, where electrons are trapped, the nearby metal or pair of metals whose spheres gain most s electrons in r²SCAN. Beside an H, those must also match the metals that hold the electrons in our DFT code. If that leaves no O or no metal, the most changed one is added, which is that within 4 Å whose 1s level the defect moves most, up or down. In, Ga and Zn count as bonded to O within 2.65, 2.35 and 2.5 Å, and to H within 2.45, 2.2 and 2.25, and H to O within 1.3. Against PySCF's r²SCAN with all electrons in 11 small molecules, the gradients at In, Ga and Zn were on average 10 to 12% too small with the usual potentials, and 2 to 4% with semicore ones, which free the next s and p shells. With either they were about 4% too small at O, and 3% too large at H. In four cells of amorphous InGaZnO₄, semicore potentials raised In's by 10%, Ga's by 9% and Zn's by 4%. No value here is corrected for that. In five defects' cells with the usual potentials, a cutoff of 600 eV or four k-points moved an element's in r²SCAN by under 1% on average. No larger cell was tried, and no second code has repeated a film. Against seven measured couplings of Zn, Ga and O in crystalline oxides and hydroxides, r²SCAN's median miss was 20%, which misses our bar of 15%, LAK's 20% and HSE06's 18%. r²SCAN's were 20 to 26% too small at three Ga, 43% at the one Zn, and up to 17% too large at three O. With semicore potentials, which we tried afterwards, its median miss was 18%. We found none at In or H, or in a film."], "members": [{"member": "cell 1, site 112, O 129 (In3Ga)", "r²SCAN": 2.44, "LAK": 2.31, "HSE06": 2.56}, {"member": "cell 1, site 124, O 151 (In3Zn)", "r²SCAN": 1.93, "LAK": 1.96, "HSE06": 1.95}, {"member": "cell 1, site 95, O 116 (In2Zn2)", "note": "Its form leaves a lasting rearrangement of the film.", "r²SCAN": 2.4, "LAK": 2.3, "HSE06": 2.45}, {"member": "cell 2, site 106, O 83 (In3)", "r²SCAN": 4.47, "LAK": 4.03, "HSE06": 4.77}, {"member": "cell 2, site 159, O 96 (InGaZn2)", "r²SCAN": 2.71, "LAK": 2.58, "HSE06": 2.79}, {"member": "cell 2, site 160, O 113 (In3)", "r²SCAN": 4.48, "LAK": 3.99, "HSE06": 4.82}, {"member": "cell 3, site 118, O 121 (InZn3)", "r²SCAN": 2.91, "LAK": 2.78, "HSE06": 3.01}, {"member": "cell 3, site 136, O 124 (InGa2)", "r²SCAN": 5.35, "LAK": 5.03, "HSE06": 5.52}, {"member": "cell 3, site 71, O 108 (In2GaZn)", "r²SCAN": 3.42, "LAK": 3.23, "HSE06": 3.52}, {"member": "cell 4, site 114, O 81 (In2Zn2)", "note": "Its form leaves a lasting rearrangement of the film.", "r²SCAN": 4.06, "LAK": 3.75, "HSE06": 4.24}, {"member": "cell 4, site 144, O 92 (In2Zn2)", "r²SCAN": 5.04, "LAK": 4.78, "HSE06": 5.23}, {"member": "cell 4, site 160, O 106 (In4)", "r²SCAN": 2.01, "LAK": 1.97, "HSE06": 2.07}, {"member": "cell 5, site 107, O 126 (In2Zn2)", "r²SCAN": 2.31, "LAK": 2.28, "HSE06": 2.32}, {"member": "cell 5, site 126, O 150 (In3Ga)", "note": "Its form leaves a lasting rearrangement of the film.", "r²SCAN": 2.12, "LAK": 1.96, "HSE06": 2.26}, {"member": "cell 5, site 99, O 120 (In3Zn)", "r²SCAN": 1.85, "LAK": 1.8, "HSE06": 1.93}, {"member": "cell 6, site 152, O 92 (InZn2)", "r²SCAN": 5.35, "LAK": 4.91, "HSE06": 5.61}, {"member": "cell 6, site 71, O 133 (In2Zn)", "r²SCAN": 4.02, "LAK": 3.57, "HSE06": 4.3}, {"member": "cell 6, site 84, O 97 (In3Ga)", "r²SCAN": 2.74, "LAK": 2.57, "HSE06": 2.86}, {"member": "cell 7, site 113, O 135 (In3Ga)", "r²SCAN": 1.23, "LAK": 1.15, "HSE06": 1.24}, {"member": "cell 7, site 115, O 95 (In3)", "note": "Its form leaves a lasting rearrangement of the film.", "r²SCAN": 4.49, "LAK": 4.05, "HSE06": 4.77}, {"member": "cell 7, site 151, O 150 (In2Ga)", "r²SCAN": 5.47, "LAK": 5.01, "HSE06": 5.77}, {"member": "cell 8, site 108, O 114 (In2Zn2)", "r²SCAN": 1.55, "LAK": 1.47, "HSE06": 1.67}, {"member": "cell 8, site 110, O 76 (In2GaZn)", "r²SCAN": 3.43, "LAK": 3.2, "HSE06": 3.62}, {"member": "cell 8, site 148, O 166 (InGaZn)", "r²SCAN": 3.78, "LAK": 3.51, "HSE06": 3.97}], "agreement": {"margin": 0.02, "all methods": {"on_each_member's_sign": {"agree": 24, "disagree": 0}, "on_each_pair's_order": {"agree": 262, "disagree": 5, "too_close_to_tell": 9}}, "LAK against r²SCAN": {"on_each_member's_sign": {"agree": 24, "disagree": 0}, "on_each_pair's_order": {"agree": 264, "disagree": 0, "too_close_to_tell": 12}, "mean_difference": -0.224, "mean_absolute_difference_as_percent_of_the_mean_size": 6.8, "mean_absolute_difference_in_changes_between_members_as_percent_of_their_mean_size": 12.2}, "HSE06 against r²SCAN": {"on_each_member's_sign": {"agree": 24, "disagree": 0}, "on_each_pair's_order": {"agree": 269, "disagree": 1, "too_close_to_tell": 6}, "mean_difference": 0.154, "mean_absolute_difference_as_percent_of_the_mean_size": 4.6, "mean_absolute_difference_in_changes_between_members_as_percent_of_their_mean_size": 7.5}}}, {"quantity": "the size of ¹⁷O's C_Q at the most changed O within 4 Å at charge −1 (with two electrons trapped on metals), in MHz", "methods_and_checks": ["Plane-wave PAW DFT in VASP 6.6.1, with the potentials In_d, Ga_d_GW, Zn, O and H, at 450 eV, in a periodic amorphous cell of about 72 metal atoms, made self-consistent at the one k-point (¼, ¼, ¼). Each run begins with a rough one in PBEsol, which in a charged cell gives a BRMIX warning, as it starts from neutral atoms. Every run is a single point at a structure that r²SCAN relaxed in our DFT code, in a cell that a learned potential had quenched. A defect's structure is a minimum from a search about one site. It needn't be the lowest there, nor its charge the stable one. The cell has one defect for about 100 O, and a uniform background cancels any charge. Its O are matched to the perfect film's by the least movement, which also names any vacant site, and a distance from the defect is from the nearest of that site and its H. r²SCAN and LAK are meta-GGAs, and HSE06 is a screened hybrid. A quadrupole coupling, as NMR sees it, is C_Q = eQV_zz/h, where V_zz is the largest principal value in size of the electric field gradient at the nucleus, with the atoms at rest and no spin. η is that tensor's asymmetry, from 0 to 1, and near 1 the sign of C_Q means little. Q is 2.85783 for ²H, −25.58 for ¹⁷O, 772 for ¹¹⁵In, 107 for ⁷¹Ga and 122 for ⁶⁷Zn, in mb (Pyykkö, Mol. Phys. 116, 1328, 2018), the last good to 8%. The cores are frozen, so their polarisation is left out. The atoms described are any H, any hydroxyl's O, the nearest metal to any H on metal and, where electrons are trapped, the nearby metal or pair of metals whose spheres gain most s electrons in r²SCAN. Beside an H, those must also match the metals that hold the electrons in our DFT code. If that leaves no O or no metal, the most changed one is added, which is that within 4 Å whose 1s level the defect moves most, up or down. In, Ga and Zn count as bonded to O within 2.65, 2.35 and 2.5 Å, and to H within 2.45, 2.2 and 2.25, and H to O within 1.3. Against PySCF's r²SCAN with all electrons in 11 small molecules, the gradients at In, Ga and Zn were on average 10 to 12% too small with the usual potentials, and 2 to 4% with semicore ones, which free the next s and p shells. With either they were about 4% too small at O, and 3% too large at H. In four cells of amorphous InGaZnO₄, semicore potentials raised In's by 10%, Ga's by 9% and Zn's by 4%. No value here is corrected for that. In five defects' cells with the usual potentials, a cutoff of 600 eV or four k-points moved an element's in r²SCAN by under 1% on average. No larger cell was tried, and no second code has repeated a film. Against seven measured couplings of Zn, Ga and O in crystalline oxides and hydroxides, r²SCAN's median miss was 20%, which misses our bar of 15%, LAK's 20% and HSE06's 18%. r²SCAN's were 20 to 26% too small at three Ga, 43% at the one Zn, and up to 17% too large at three O. With semicore potentials, which we tried afterwards, its median miss was 18%. We found none at In or H, or in a film."], "members": [{"member": "cell 1, site 112, O 129 (InGa2)", "note": "Its form is shallow in r²SCAN, and may ionise in a larger cell. Its form is of a sort that in HSE06 is almost never as stable as charge +1, except in Ga-rich films with no In.", "r²SCAN": 4.9, "LAK": 4.52, "HSE06": 5.21}, {"member": "cell 1, site 124, O 146 (InGaZn2)", "note": "Its form is of a sort that in HSE06 is almost never as stable as charge +1, except in Ga-rich films with no In.", "r²SCAN": 2.98, "LAK": 2.94, "HSE06": 3.1}, {"member": "cell 1, site 95, O 80 (In3)", "note": "Its form is shallow in r²SCAN, and may ionise in a larger cell. Its form lies over another that a wider search found at its site. Its form is of a sort that in HSE06 is almost never as stable as charge +1, except in Ga-rich films with no In.", "r²SCAN": 4.94, "LAK": 4.5, "HSE06": 5.26}, {"member": "cell 2, site 106, O 154 (InGa2)", "note": "Its form is shallow in r²SCAN, and may ionise in a larger cell. Its form is of a sort that in HSE06 is almost never as stable as charge +1, except in Ga-rich films with no In.", "r²SCAN": 5.35, "LAK": 5.04, "HSE06": 5.55}, {"member": "cell 2, site 159, O 166 (InZn2)", "note": "Its form is shallow in r²SCAN, and may ionise in a larger cell. Its form lies over another that a wider search found at its site. Its form is of a sort that in HSE06 is almost never as stable as charge +1, except in Ga-rich films with no In.", "r²SCAN": 5.26, "LAK": 5.04, "HSE06": 5.37}, {"member": "cell 2, site 159, from a later search, O 90 (In4)", "note": "Its form is shallow in r²SCAN, and may ionise in a larger cell. Its form is of a sort that in HSE06 is almost never as stable as charge +1, except in Ga-rich films with no In.", "r²SCAN": 1.49, "LAK": 1.36, "HSE06": 1.71}, {"member": "cell 2, site 160, O 112 (In2GaZn)", "note": "Its form is shallow in r²SCAN, and may ionise in a larger cell. Its form is of a sort that in HSE06 is almost never as stable as charge +1, except in Ga-rich films with no In.", "r²SCAN": 1.9, "LAK": 1.84, "HSE06": 2.04}, {"member": "cell 3, site 118, O 87 (In3Ga)", "note": "Its form is shallow in r²SCAN, and may ionise in a larger cell. Its form lies over another that a wider search found at its site. Its form is of a sort that in HSE06 is almost never as stable as charge +1, except in Ga-rich films with no In.", "r²SCAN": 2.76, "LAK": 2.63, "HSE06": 2.96}, {"member": "cell 3, site 118, from a later search, O 121 (InZn3)", "note": "Its form is shallow in r²SCAN, and may ionise in a larger cell. Its form leaves a lasting rearrangement of the film. Its form is of a sort that in HSE06 is almost never as stable as charge +1, except in Ga-rich films with no In.", "r²SCAN": 2.97, "LAK": 2.85, "HSE06": 3.04}, {"member": "cell 3, site 136, O 140 (In3)", "note": "Its form is shallow in r²SCAN, and may ionise in a larger cell. Its form leaves a lasting rearrangement of the film. Its form lies over another that a wider search found at its site. Its form is of a sort that in HSE06 is almost never as stable as charge +1, except in Ga-rich films with no In.", "r²SCAN": 3.09, "LAK": 2.95, "HSE06": 3.23}, {"member": "cell 3, site 136, from a later search, O 124 (InGaZn)", "note": "Its form lies over another that a wider search found at its site. Its form is of a sort that in HSE06 is almost never as stable as charge +1, except in Ga-rich films with no In.", "r²SCAN": 5.01, "LAK": 4.67, "HSE06": 5.22}, {"member": "cell 3, site 71, O 137 (In3)", "note": "Its form lies over another that a wider search found at its site. Its form is of a sort that in HSE06 is almost never as stable as charge +1, except in Ga-rich films with no In.", "r²SCAN": 4.77, "LAK": 4.33, "HSE06": 5.07}, {"member": "cell 4, site 114, O 138 (Zn3)", "note": "Its form is shallow in r²SCAN, and may ionise in a larger cell. Its form lies over another that a wider search found at its site. Its form is of a sort that in HSE06 is almost never as stable as charge +1, except in Ga-rich films with no In.", "r²SCAN": 3.75, "LAK": 3.67, "HSE06": 3.9}, {"member": "cell 4, site 114, from a later search, O 95 (In3Zn)", "note": "Its form is shallow in r²SCAN, and may ionise in a larger cell. Its form is of a sort that in HSE06 is almost never as stable as charge +1, except in Ga-rich films with no In.", "r²SCAN": 3.31, "LAK": 3.17, "HSE06": 3.51}, {"member": "cell 4, site 144, O 103 (In2Ga)", "note": "Its form is shallow in r²SCAN, and may ionise in a larger cell. Its form lies over another that a wider search found at its site. Its form is of a sort that in HSE06 is almost never as stable as charge +1, except in Ga-rich films with no In.", "r²SCAN": 3.55, "LAK": 3.29, "HSE06": 3.68}, {"member": "cell 4, site 160, O 165 (In3Zn)", "note": "Its form lies over another that a wider search found at its site. Its form is of a sort that in HSE06 is almost never as stable as charge +1, except in Ga-rich films with no In.", "r²SCAN": 2.88, "LAK": 2.68, "HSE06": 3.1}, {"member": "cell 5, site 126, O 110 (In2Zn)", "note": "Its form is shallow in r²SCAN, and may ionise in a larger cell. Its form lies over another that a wider search found at its site. Its form is of a sort that in HSE06 is almost never as stable as charge +1, except in Ga-rich films with no In.", "r²SCAN": 5.08, "LAK": 4.68, "HSE06": 5.3}, {"member": "cell 5, site 99, O 120 (In3Zn)", "note": "Its form is shallow in r²SCAN, and may ionise in a larger cell. Its form leaves a lasting rearrangement of the film. Its form is of a sort that in HSE06 is almost never as stable as charge +1, except in Ga-rich films with no In.", "r²SCAN": 2.36, "LAK": 2.11, "HSE06": 2.42}, {"member": "cell 6, site 152, O 150 (In3Zn)", "note": "Its form is shallow in r²SCAN, and may ionise in a larger cell. Its form is of a sort that in HSE06 is almost never as stable as charge +1, except in Ga-rich films with no In.", "r²SCAN": 1.15, "LAK": 1.19, "HSE06": 1.35}, {"member": "cell 6, site 71, O 120 (In2Zn)", "note": "Its form lies over another that a wider search found at its site. Its form is of a sort that in HSE06 is almost never as stable as charge +1, except in Ga-rich films with no In.", "r²SCAN": 5.54, "LAK": 5.24, "HSE06": 5.75}, {"member": "cell 6, site 71, from a later search, O 112 (Ga2)", "note": "Its form is shallow in r²SCAN, and may ionise in a larger cell. Its form is of a sort that in HSE06 is almost never as stable as charge +1, except in Ga-rich films with no In.", "r²SCAN": 4.34, "LAK": 4.08, "HSE06": 4.61}, {"member": "cell 6, site 84, O 105 (In4)", "note": "Its form is shallow in r²SCAN, and may ionise in a larger cell. Its form lies over another that a wider search found at its site. Its form is of a sort that in HSE06 is almost never as stable as charge +1, except in Ga-rich films with no In.", "r²SCAN": 2.5, "LAK": 2.3, "HSE06": 2.76}, {"member": "cell 6, site 84, from a later search, O 131 (In3Ga)", "note": "Its form is shallow in r²SCAN, and may ionise in a larger cell. Its form is of a sort that in HSE06 is almost never as stable as charge +1, except in Ga-rich films with no In.", "r²SCAN": 1.61, "LAK": 1.54, "HSE06": 1.67}, {"member": "cell 7, site 113, O 87 (In2Ga)", "note": "Its form lies over another that a wider search found at its site. Its form is of a sort that in HSE06 is almost never as stable as charge +1, except in Ga-rich films with no In.", "r²SCAN": 3.96, "LAK": 3.8, "HSE06": 4.04}, {"member": "cell 7, site 113, from a later search, O 87 (In3Ga)", "note": "Its form leaves a lasting rearrangement of the film. Its form is of a sort that in HSE06 is almost never as stable as charge +1, except in Ga-rich films with no In.", "r²SCAN": 2.6, "LAK": 2.54, "HSE06": 2.62}, {"member": "cell 7, site 115, O 77 (In3Zn)", "note": "Its form is shallow in r²SCAN, and may ionise in a larger cell. Its form lies over another that a wider search found at its site. Its form is of a sort that in HSE06 is almost never as stable as charge +1, except in Ga-rich films with no In. Its form relaxes to another structure in HSE06.", "r²SCAN": 3.19, "LAK": 3.05, "HSE06": 3.47}, {"member": "cell 7, site 151, O 106 (In4)", "note": "Its form is shallow in r²SCAN, and may ionise in a larger cell. Its form lies over another that a wider search found at its site. Its form is of a sort that in HSE06 is almost never as stable as charge +1, except in Ga-rich films with no In.", "r²SCAN": 2.88, "LAK": 2.72, "HSE06": 3.12}, {"member": "cell 7, site 151, from a later search, O 80 (In2Zn)", "note": "Its form is shallow in r²SCAN, and may ionise in a larger cell. Its form lies over another that a wider search found at its site. Its form is of a sort that in HSE06 is almost never as stable as charge +1, except in Ga-rich films with no In.", "r²SCAN": 5.15, "LAK": 4.86, "HSE06": 5.33}, {"member": "cell 8, site 108, O 81 (In2Ga)", "note": "Its form is shallow in r²SCAN, and may ionise in a larger cell. Its form lies over another that a wider search found at its site. Its form is of a sort that in HSE06 is almost never as stable as charge +1, except in Ga-rich films with no In.", "r²SCAN": 4.42, "LAK": 4.09, "HSE06": 4.65}, {"member": "cell 8, site 108, from a later search, O 85 (In3)", "note": "Its form is shallow in r²SCAN, and may ionise in a larger cell. Its form is of a sort that in HSE06 is almost never as stable as charge +1, except in Ga-rich films with no In.", "r²SCAN": 4.6, "LAK": 4.13, "HSE06": 4.95}], "agreement": {"margin": 0.02, "all methods": {"on_each_member's_sign": {"agree": 30, "disagree": 0}, "on_each_pair's_order": {"agree": 420, "disagree": 5, "too_close_to_tell": 10}}, "LAK against r²SCAN": {"on_each_member's_sign": {"agree": 30, "disagree": 0}, "on_each_pair's_order": {"agree": 428, "disagree": 0, "too_close_to_tell": 7}, "mean_difference": -0.216, "mean_absolute_difference_as_percent_of_the_mean_size": 6.1, "mean_absolute_difference_in_changes_between_members_as_percent_of_their_mean_size": 10.4}, "HSE06 against r²SCAN": {"on_each_member's_sign": {"agree": 30, "disagree": 0}, "on_each_pair's_order": {"agree": 425, "disagree": 5, "too_close_to_tell": 5}, "mean_difference": 0.19, "mean_absolute_difference_as_percent_of_the_mean_size": 5.3, "mean_absolute_difference_in_changes_between_members_as_percent_of_their_mean_size": 6.6}}}, {"quantity": "the size of ¹¹⁵In's C_Q at the nearest metal to an H on metal at charge +1, in MHz", "methods_and_checks": ["Plane-wave PAW DFT in VASP 6.6.1, with the potentials In_d, Ga_d_GW, Zn, O and H, at 450 eV, in a periodic amorphous cell of about 72 metal atoms, made self-consistent at the one k-point (¼, ¼, ¼). Each run begins with a rough one in PBEsol, which in a charged cell gives a BRMIX warning, as it starts from neutral atoms. Every run is a single point at a structure that r²SCAN relaxed in our DFT code, in a cell that a learned potential had quenched. A defect's structure is a minimum from a search about one site. It needn't be the lowest there, nor its charge the stable one. The cell has one defect for about 100 O, and a uniform background cancels any charge. Its O are matched to the perfect film's by the least movement, which also names any vacant site, and a distance from the defect is from the nearest of that site and its H. r²SCAN and LAK are meta-GGAs, and HSE06 is a screened hybrid. A quadrupole coupling, as NMR sees it, is C_Q = eQV_zz/h, where V_zz is the largest principal value in size of the electric field gradient at the nucleus, with the atoms at rest and no spin. η is that tensor's asymmetry, from 0 to 1, and near 1 the sign of C_Q means little. Q is 2.85783 for ²H, −25.58 for ¹⁷O, 772 for ¹¹⁵In, 107 for ⁷¹Ga and 122 for ⁶⁷Zn, in mb (Pyykkö, Mol. Phys. 116, 1328, 2018), the last good to 8%. The cores are frozen, so their polarisation is left out. The atoms described are any H, any hydroxyl's O, the nearest metal to any H on metal and, where electrons are trapped, the nearby metal or pair of metals whose spheres gain most s electrons in r²SCAN. Beside an H, those must also match the metals that hold the electrons in our DFT code. If that leaves no O or no metal, the most changed one is added, which is that within 4 Å whose 1s level the defect moves most, up or down. In, Ga and Zn count as bonded to O within 2.65, 2.35 and 2.5 Å, and to H within 2.45, 2.2 and 2.25, and H to O within 1.3. Against PySCF's r²SCAN with all electrons in 11 small molecules, the gradients at In, Ga and Zn were on average 10 to 12% too small with the usual potentials, and 2 to 4% with semicore ones, which free the next s and p shells. With either they were about 4% too small at O, and 3% too large at H. In four cells of amorphous InGaZnO₄, semicore potentials raised In's by 10%, Ga's by 9% and Zn's by 4%. No value here is corrected for that. In five defects' cells with the usual potentials, a cutoff of 600 eV or four k-points moved an element's in r²SCAN by under 1% on average. No larger cell was tried, and no second code has repeated a film. Against seven measured couplings of Zn, Ga and O in crystalline oxides and hydroxides, r²SCAN's median miss was 20%, which misses our bar of 15%, LAK's 20% and HSE06's 18%. r²SCAN's were 20 to 26% too small at three Ga, 43% at the one Zn, and up to 17% too large at three O. With semicore potentials, which we tried afterwards, its median miss was 18%. We found none at In or H, or in a film."], "members": [{"member": "cell 1, site 124, In 21 (4 O and 1 H)", "r²SCAN": 118.0, "LAK": 116.0, "HSE06": 124.0}, {"member": "cell 1, site 95, In 3 (5 O and 1 H)", "note": "Its form leaves a lasting rearrangement of the film.", "r²SCAN": 360.0, "LAK": 360.0, "HSE06": 377.0}, {"member": "cell 2, site 106, In 29 (5 O and 1 H)", "r²SCAN": 174.0, "LAK": 172.0, "HSE06": 186.0}, {"member": "cell 2, site 160, In 31 (4 O and 1 H)", "r²SCAN": 331.0, "LAK": 328.0, "HSE06": 349.0}, {"member": "cell 4, site 114, In 5 (4 O and 1 H)", "note": "Its form leaves a lasting rearrangement of the film.", "r²SCAN": 131.0, "LAK": 128.0, "HSE06": 137.0}, {"member": "cell 5, site 107, In 31 (5 O and 1 H)", "r²SCAN": 75.0, "LAK": 76.0, "HSE06": 79.0}, {"member": "cell 5, site 126, In 37 (5 O and 1 H)", "note": "Its form leaves a lasting rearrangement of the film.", "r²SCAN": 129.0, "LAK": 128.0, "HSE06": 134.0}, {"member": "cell 5, site 99, In 34 (4 O and 1 H)", "r²SCAN": 192.0, "LAK": 190.0, "HSE06": 203.0}, {"member": "cell 6, site 84, In 36 (4 O and 1 H)", "r²SCAN": 276.0, "LAK": 272.0, "HSE06": 298.0}, {"member": "cell 7, site 151, In 5 (4 O and 1 H)", "r²SCAN": 204.0, "LAK": 201.0, "HSE06": 218.0}], "agreement": {"margin": 2.0, "all methods": {"on_each_member's_sign": {"agree": 10, "disagree": 0}, "on_each_pair's_order": {"agree": 44, "disagree": 0, "too_close_to_tell": 1}}, "LAK against r²SCAN": {"on_each_member's_sign": {"agree": 10, "disagree": 0}, "on_each_pair's_order": {"agree": 44, "disagree": 0, "too_close_to_tell": 1}, "mean_difference": -1.9, "mean_absolute_difference_as_percent_of_the_mean_size": 1.1, "mean_absolute_difference_in_changes_between_members_as_percent_of_their_mean_size": 1.6}, "HSE06 against r²SCAN": {"on_each_member's_sign": {"agree": 10, "disagree": 0}, "on_each_pair's_order": {"agree": 44, "disagree": 0, "too_close_to_tell": 1}, "mean_difference": 11.5, "mean_absolute_difference_as_percent_of_the_mean_size": 5.8, "mean_absolute_difference_in_changes_between_members_as_percent_of_their_mean_size": 6.6}}}, {"quantity": "the size of ⁶⁷Zn's C_Q at the nearest metal to an H on metal at charge −1 (with two electrons trapped on metals), in MHz", "methods_and_checks": ["Plane-wave PAW DFT in VASP 6.6.1, with the potentials In_d, Ga_d_GW, Zn, O and H, at 450 eV, in a periodic amorphous cell of about 72 metal atoms, made self-consistent at the one k-point (¼, ¼, ¼). Each run begins with a rough one in PBEsol, which in a charged cell gives a BRMIX warning, as it starts from neutral atoms. Every run is a single point at a structure that r²SCAN relaxed in our DFT code, in a cell that a learned potential had quenched. A defect's structure is a minimum from a search about one site. It needn't be the lowest there, nor its charge the stable one. The cell has one defect for about 100 O, and a uniform background cancels any charge. Its O are matched to the perfect film's by the least movement, which also names any vacant site, and a distance from the defect is from the nearest of that site and its H. r²SCAN and LAK are meta-GGAs, and HSE06 is a screened hybrid. A quadrupole coupling, as NMR sees it, is C_Q = eQV_zz/h, where V_zz is the largest principal value in size of the electric field gradient at the nucleus, with the atoms at rest and no spin. η is that tensor's asymmetry, from 0 to 1, and near 1 the sign of C_Q means little. Q is 2.85783 for ²H, −25.58 for ¹⁷O, 772 for ¹¹⁵In, 107 for ⁷¹Ga and 122 for ⁶⁷Zn, in mb (Pyykkö, Mol. Phys. 116, 1328, 2018), the last good to 8%. The cores are frozen, so their polarisation is left out. The atoms described are any H, any hydroxyl's O, the nearest metal to any H on metal and, where electrons are trapped, the nearby metal or pair of metals whose spheres gain most s electrons in r²SCAN. Beside an H, those must also match the metals that hold the electrons in our DFT code. If that leaves no O or no metal, the most changed one is added, which is that within 4 Å whose 1s level the defect moves most, up or down. In, Ga and Zn count as bonded to O within 2.65, 2.35 and 2.5 Å, and to H within 2.45, 2.2 and 2.25, and H to O within 1.3. Against PySCF's r²SCAN with all electrons in 11 small molecules, the gradients at In, Ga and Zn were on average 10 to 12% too small with the usual potentials, and 2 to 4% with semicore ones, which free the next s and p shells. With either they were about 4% too small at O, and 3% too large at H. In four cells of amorphous InGaZnO₄, semicore potentials raised In's by 10%, Ga's by 9% and Zn's by 4%. No value here is corrected for that. In five defects' cells with the usual potentials, a cutoff of 600 eV or four k-points moved an element's in r²SCAN by under 1% on average. No larger cell was tried, and no second code has repeated a film. Against seven measured couplings of Zn, Ga and O in crystalline oxides and hydroxides, r²SCAN's median miss was 20%, which misses our bar of 15%, LAK's 20% and HSE06's 18%. r²SCAN's were 20 to 26% too small at three Ga, 43% at the one Zn, and up to 17% too large at three O. With semicore potentials, which we tried afterwards, its median miss was 18%. We found none at In or H, or in a film."], "members": [{"member": "cell 1, site 124, Zn 59 (3 O and 1 H)", "note": "Its form is of a sort that in HSE06 is almost never as stable as charge +1, except in Ga-rich films with no In.", "r²SCAN": 17.2, "LAK": 17.0, "HSE06": 17.5}, {"member": "cell 1, site 95, Zn 69 (3 O and 1 H)", "note": "Its form is shallow in r²SCAN, and may ionise in a larger cell. Its form lies over another that a wider search found at its site. Its form is of a sort that in HSE06 is almost never as stable as charge +1, except in Ga-rich films with no In.", "r²SCAN": 24.2, "LAK": 24.3, "HSE06": 25.3}, {"member": "cell 2, site 159, Zn 65 (3 O and 1 H)", "note": "Its form is shallow in r²SCAN, and may ionise in a larger cell. Its form lies over another that a wider search found at its site. Its form is of a sort that in HSE06 is almost never as stable as charge +1, except in Ga-rich films with no In.", "r²SCAN": 18.7, "LAK": 19.0, "HSE06": 19.1}, {"member": "cell 2, site 159, from a later search, Zn 65 (3 O and 1 H)", "note": "Its form is shallow in r²SCAN, and may ionise in a larger cell. Its form is of a sort that in HSE06 is almost never as stable as charge +1, except in Ga-rich films with no In.", "r²SCAN": 17.6, "LAK": 17.7, "HSE06": 18.4}, {"member": "cell 3, site 118, Zn 59 (4 O and 1 H)", "note": "Its form is shallow in r²SCAN, and may ionise in a larger cell. Its form lies over another that a wider search found at its site. Its form is of a sort that in HSE06 is almost never as stable as charge +1, except in Ga-rich films with no In.", "r²SCAN": 20.2, "LAK": 20.8, "HSE06": 20.6}, {"member": "cell 3, site 118, from a later search, Zn 59 (4 O and 1 H)", "note": "Its form is shallow in r²SCAN, and may ionise in a larger cell. Its form leaves a lasting rearrangement of the film. Its form is of a sort that in HSE06 is almost never as stable as charge +1, except in Ga-rich films with no In.", "r²SCAN": 18.3, "LAK": 18.9, "HSE06": 18.9}, {"member": "cell 3, site 71, Zn 60 (4 O and 1 H)", "note": "Its form lies over another that a wider search found at its site. Its form is of a sort that in HSE06 is almost never as stable as charge +1, except in Ga-rich films with no In.", "r²SCAN": 26.7, "LAK": 27.9, "HSE06": 27.7}, {"member": "cell 4, site 114, Zn 66 (3 O and 1 H)", "note": "Its form is shallow in r²SCAN, and may ionise in a larger cell. Its form lies over another that a wider search found at its site. Its form is of a sort that in HSE06 is almost never as stable as charge +1, except in Ga-rich films with no In.", "r²SCAN": 15.6, "LAK": 15.8, "HSE06": 16.1}, {"member": "cell 6, site 152, Zn 68 (3 O and 1 H)", "note": "Its form is shallow in r²SCAN, and may ionise in a larger cell. Its form is of a sort that in HSE06 is almost never as stable as charge +1, except in Ga-rich films with no In.", "r²SCAN": 5.9, "LAK": 6.1, "HSE06": 6.0}, {"member": "cell 6, site 71, from a later search, Zn 63 (5 O and 1 H)", "note": "Its form is shallow in r²SCAN, and may ionise in a larger cell. Its form is of a sort that in HSE06 is almost never as stable as charge +1, except in Ga-rich films with no In.", "r²SCAN": 7.9, "LAK": 8.0, "HSE06": 8.0}, {"member": "cell 7, site 113, from a later search, Zn 61 (3 O and 1 H)", "note": "Its form leaves a lasting rearrangement of the film. Its form is of a sort that in HSE06 is almost never as stable as charge +1, except in Ga-rich films with no In.", "r²SCAN": 16.8, "LAK": 17.0, "HSE06": 17.4}, {"member": "cell 7, site 115, Zn 64 (4 O and 1 H)", "note": "Its form is shallow in r²SCAN, and may ionise in a larger cell. Its form lies over another that a wider search found at its site. Its form is of a sort that in HSE06 is almost never as stable as charge +1, except in Ga-rich films with no In. Its form relaxes to another structure in HSE06.", "r²SCAN": 27.4, "LAK": 28.0, "HSE06": 27.7}, {"member": "cell 8, site 108, Zn 65 (3 O and 1 H)", "note": "Its form is shallow in r²SCAN, and may ionise in a larger cell. Its form lies over another that a wider search found at its site. Its form is of a sort that in HSE06 is almost never as stable as charge +1, except in Ga-rich films with no In.", "r²SCAN": 19.5, "LAK": 19.8, "HSE06": 20.5}, {"member": "cell 8, site 108, from a later search, Zn 56 (3 O and 1 H)", "note": "Its form is shallow in r²SCAN, and may ionise in a larger cell. Its form is of a sort that in HSE06 is almost never as stable as charge +1, except in Ga-rich films with no In.", "r²SCAN": 19.9, "LAK": 20.2, "HSE06": 20.6}], "agreement": {"margin": 0.2, "all methods": {"on_each_member's_sign": {"agree": 14, "disagree": 0}, "on_each_pair's_order": {"agree": 85, "disagree": 0, "too_close_to_tell": 6}}, "LAK against r²SCAN": {"on_each_member's_sign": {"agree": 14, "disagree": 0}, "on_each_pair's_order": {"agree": 88, "disagree": 0, "too_close_to_tell": 3}, "mean_difference": 0.329, "mean_absolute_difference_as_percent_of_the_mean_size": 2.0, "mean_absolute_difference_in_changes_between_members_as_percent_of_their_mean_size": 5.4}, "HSE06 against r²SCAN": {"on_each_member's_sign": {"agree": 14, "disagree": 0}, "on_each_pair's_order": {"agree": 85, "disagree": 0, "too_close_to_tell": 6}, "mean_difference": 0.564, "mean_absolute_difference_as_percent_of_the_mean_size": 3.1, "mean_absolute_difference_in_changes_between_members_as_percent_of_their_mean_size": 5.7}}}, {"quantity": "the size of ¹¹⁵In's C_Q at the nearest metal to an H on metal at charge −1 (with two electrons trapped on metals), in MHz", "methods_and_checks": ["Plane-wave PAW DFT in VASP 6.6.1, with the potentials In_d, Ga_d_GW, Zn, O and H, at 450 eV, in a periodic amorphous cell of about 72 metal atoms, made self-consistent at the one k-point (¼, ¼, ¼). Each run begins with a rough one in PBEsol, which in a charged cell gives a BRMIX warning, as it starts from neutral atoms. Every run is a single point at a structure that r²SCAN relaxed in our DFT code, in a cell that a learned potential had quenched. A defect's structure is a minimum from a search about one site. It needn't be the lowest there, nor its charge the stable one. The cell has one defect for about 100 O, and a uniform background cancels any charge. Its O are matched to the perfect film's by the least movement, which also names any vacant site, and a distance from the defect is from the nearest of that site and its H. r²SCAN and LAK are meta-GGAs, and HSE06 is a screened hybrid. A quadrupole coupling, as NMR sees it, is C_Q = eQV_zz/h, where V_zz is the largest principal value in size of the electric field gradient at the nucleus, with the atoms at rest and no spin. η is that tensor's asymmetry, from 0 to 1, and near 1 the sign of C_Q means little. Q is 2.85783 for ²H, −25.58 for ¹⁷O, 772 for ¹¹⁵In, 107 for ⁷¹Ga and 122 for ⁶⁷Zn, in mb (Pyykkö, Mol. Phys. 116, 1328, 2018), the last good to 8%. The cores are frozen, so their polarisation is left out. The atoms described are any H, any hydroxyl's O, the nearest metal to any H on metal and, where electrons are trapped, the nearby metal or pair of metals whose spheres gain most s electrons in r²SCAN. Beside an H, those must also match the metals that hold the electrons in our DFT code. If that leaves no O or no metal, the most changed one is added, which is that within 4 Å whose 1s level the defect moves most, up or down. In, Ga and Zn count as bonded to O within 2.65, 2.35 and 2.5 Å, and to H within 2.45, 2.2 and 2.25, and H to O within 1.3. Against PySCF's r²SCAN with all electrons in 11 small molecules, the gradients at In, Ga and Zn were on average 10 to 12% too small with the usual potentials, and 2 to 4% with semicore ones, which free the next s and p shells. With either they were about 4% too small at O, and 3% too large at H. In four cells of amorphous InGaZnO₄, semicore potentials raised In's by 10%, Ga's by 9% and Zn's by 4%. No value here is corrected for that. In five defects' cells with the usual potentials, a cutoff of 600 eV or four k-points moved an element's in r²SCAN by under 1% on average. No larger cell was tried, and no second code has repeated a film. Against seven measured couplings of Zn, Ga and O in crystalline oxides and hydroxides, r²SCAN's median miss was 20%, which misses our bar of 15%, LAK's 20% and HSE06's 18%. r²SCAN's were 20 to 26% too small at three Ga, 43% at the one Zn, and up to 17% too large at three O. With semicore potentials, which we tried afterwards, its median miss was 18%. We found none at In or H, or in a film."], "members": [{"member": "cell 2, site 106, In 17 (5 O and 1 H)", "note": "Its form is shallow in r²SCAN, and may ionise in a larger cell. Its form is of a sort that in HSE06 is almost never as stable as charge +1, except in Ga-rich films with no In.", "r²SCAN": 235.0, "LAK": 235.0, "HSE06": 246.0}, {"member": "cell 2, site 160, In 14 (5 O and 1 H)", "note": "Its form is shallow in r²SCAN, and may ionise in a larger cell. Its form is of a sort that in HSE06 is almost never as stable as charge +1, except in Ga-rich films with no In.", "r²SCAN": 287.0, "LAK": 287.0, "HSE06": 298.0}, {"member": "cell 3, site 136, from a later search, In 39 (3 O and 1 H)", "note": "Its form lies over another that a wider search found at its site. Its form is of a sort that in HSE06 is almost never as stable as charge +1, except in Ga-rich films with no In.", "r²SCAN": 282.0, "LAK": 277.0, "HSE06": 291.0}, {"member": "cell 4, site 114, from a later search, In 28 (5 O and 1 H)", "note": "Its form is shallow in r²SCAN, and may ionise in a larger cell. Its form is of a sort that in HSE06 is almost never as stable as charge +1, except in Ga-rich films with no In.", "r²SCAN": 346.0, "LAK": 348.0, "HSE06": 366.0}, {"member": "cell 5, site 126, In 0 (5 O and 1 H)", "note": "Its form is shallow in r²SCAN, and may ionise in a larger cell. Its form lies over another that a wider search found at its site. Its form is of a sort that in HSE06 is almost never as stable as charge +1, except in Ga-rich films with no In.", "r²SCAN": 263.0, "LAK": 262.0, "HSE06": 274.0}, {"member": "cell 5, site 99, In 40 (5 O and 1 H)", "note": "Its form is shallow in r²SCAN, and may ionise in a larger cell. Its form leaves a lasting rearrangement of the film. Its form is of a sort that in HSE06 is almost never as stable as charge +1, except in Ga-rich films with no In.", "r²SCAN": 216.0, "LAK": 215.0, "HSE06": 227.0}, {"member": "cell 6, site 84, In 22 (5 O and 1 H)", "note": "Its form is shallow in r²SCAN, and may ionise in a larger cell. Its form lies over another that a wider search found at its site. Its form is of a sort that in HSE06 is almost never as stable as charge +1, except in Ga-rich films with no In.", "r²SCAN": 154.0, "LAK": 153.0, "HSE06": 162.0}, {"member": "cell 6, site 84, from a later search, In 16 (4 O and 1 H)", "note": "Its form is shallow in r²SCAN, and may ionise in a larger cell. Its form is of a sort that in HSE06 is almost never as stable as charge +1, except in Ga-rich films with no In.", "r²SCAN": 282.0, "LAK": 279.0, "HSE06": 293.0}, {"member": "cell 7, site 113, In 36 (4 O and 1 H)", "note": "Its form lies over another that a wider search found at its site. Its form is of a sort that in HSE06 is almost never as stable as charge +1, except in Ga-rich films with no In.", "r²SCAN": 439.0, "LAK": 433.0, "HSE06": 459.0}, {"member": "cell 7, site 151, In 5 (4 O and 1 H)", "note": "Its form is shallow in r²SCAN, and may ionise in a larger cell. Its form lies over another that a wider search found at its site. Its form is of a sort that in HSE06 is almost never as stable as charge +1, except in Ga-rich films with no In.", "r²SCAN": 275.0, "LAK": 274.0, "HSE06": 291.0}, {"member": "cell 7, site 151, from a later search, In 7 (4 O and 1 H)", "note": "Its form is shallow in r²SCAN, and may ionise in a larger cell. Its form lies over another that a wider search found at its site. Its form is of a sort that in HSE06 is almost never as stable as charge +1, except in Ga-rich films with no In.", "r²SCAN": 359.0, "LAK": 359.0, "HSE06": 375.0}], "agreement": {"margin": 2.0, "all methods": {"on_each_member's_sign": {"agree": 11, "disagree": 0}, "on_each_pair's_order": {"agree": 52, "disagree": 0, "too_close_to_tell": 3}}, "LAK against r²SCAN": {"on_each_member's_sign": {"agree": 11, "disagree": 0}, "on_each_pair's_order": {"agree": 54, "disagree": 0, "too_close_to_tell": 1}, "mean_difference": -1.45, "mean_absolute_difference_as_percent_of_the_mean_size": 0.6, "mean_absolute_difference_in_changes_between_members_as_percent_of_their_mean_size": 3.0}, "HSE06 against r²SCAN": {"on_each_member's_sign": {"agree": 11, "disagree": 0}, "on_each_pair's_order": {"agree": 52, "disagree": 0, "too_close_to_tell": 3}, "mean_difference": 13.1, "mean_absolute_difference_as_percent_of_the_mean_size": 4.6, "mean_absolute_difference_in_changes_between_members_as_percent_of_their_mean_size": 5.4}}}, {"quantity": "the size of ⁷¹Ga's C_Q at a metal with a share of the trapped electrons at charge −1 (with two electrons trapped on metals), in MHz", "methods_and_checks": ["Plane-wave PAW DFT in VASP 6.6.1, with the potentials In_d, Ga_d_GW, Zn, O and H, at 450 eV, in a periodic amorphous cell of about 72 metal atoms, made self-consistent at the one k-point (¼, ¼, ¼). Each run begins with a rough one in PBEsol, which in a charged cell gives a BRMIX warning, as it starts from neutral atoms. Every run is a single point at a structure that r²SCAN relaxed in our DFT code, in a cell that a learned potential had quenched. A defect's structure is a minimum from a search about one site. It needn't be the lowest there, nor its charge the stable one. The cell has one defect for about 100 O, and a uniform background cancels any charge. Its O are matched to the perfect film's by the least movement, which also names any vacant site, and a distance from the defect is from the nearest of that site and its H. r²SCAN and LAK are meta-GGAs, and HSE06 is a screened hybrid. A quadrupole coupling, as NMR sees it, is C_Q = eQV_zz/h, where V_zz is the largest principal value in size of the electric field gradient at the nucleus, with the atoms at rest and no spin. η is that tensor's asymmetry, from 0 to 1, and near 1 the sign of C_Q means little. Q is 2.85783 for ²H, −25.58 for ¹⁷O, 772 for ¹¹⁵In, 107 for ⁷¹Ga and 122 for ⁶⁷Zn, in mb (Pyykkö, Mol. Phys. 116, 1328, 2018), the last good to 8%. The cores are frozen, so their polarisation is left out. The atoms described are any H, any hydroxyl's O, the nearest metal to any H on metal and, where electrons are trapped, the nearby metal or pair of metals whose spheres gain most s electrons in r²SCAN. Beside an H, those must also match the metals that hold the electrons in our DFT code. If that leaves no O or no metal, the most changed one is added, which is that within 4 Å whose 1s level the defect moves most, up or down. In, Ga and Zn count as bonded to O within 2.65, 2.35 and 2.5 Å, and to H within 2.45, 2.2 and 2.25, and H to O within 1.3. Against PySCF's r²SCAN with all electrons in 11 small molecules, the gradients at In, Ga and Zn were on average 10 to 12% too small with the usual potentials, and 2 to 4% with semicore ones, which free the next s and p shells. With either they were about 4% too small at O, and 3% too large at H. In four cells of amorphous InGaZnO₄, semicore potentials raised In's by 10%, Ga's by 9% and Zn's by 4%. No value here is corrected for that. In five defects' cells with the usual potentials, a cutoff of 600 eV or four k-points moved an element's in r²SCAN by under 1% on average. No larger cell was tried, and no second code has repeated a film. Against seven measured couplings of Zn, Ga and O in crystalline oxides and hydroxides, r²SCAN's median miss was 20%, which misses our bar of 15%, LAK's 20% and HSE06's 18%. r²SCAN's were 20 to 26% too small at three Ga, 43% at the one Zn, and up to 17% too large at three O. With semicore potentials, which we tried afterwards, its median miss was 18%. We found none at In or H, or in a film."], "members": [{"member": "cell 2, site 159, Ga 53 (3 O)", "note": "Its form is shallow in r²SCAN, and may ionise in a larger cell. Its form lies over another that a wider search found at its site. Its form is of a sort that in HSE06 is almost never as stable as charge +1, except in Ga-rich films with no In.", "r²SCAN": 18.5, "LAK": 20.7, "HSE06": 19.6}, {"member": "cell 3, site 118, Ga 43 (3 O)", "note": "Its form is shallow in r²SCAN, and may ionise in a larger cell. Its form lies over another that a wider search found at its site. Its form is of a sort that in HSE06 is almost never as stable as charge +1, except in Ga-rich films with no In.", "r²SCAN": 16.6, "LAK": 17.0, "HSE06": 16.9}, {"member": "cell 3, site 136, Ga 55 (3 O)", "note": "Its form is shallow in r²SCAN, and may ionise in a larger cell. Its form leaves a lasting rearrangement of the film. Its form lies over another that a wider search found at its site. Its form is of a sort that in HSE06 is almost never as stable as charge +1, except in Ga-rich films with no In.", "r²SCAN": 18.3, "LAK": 19.7, "HSE06": 19.1}, {"member": "cell 3, site 136, from a later search, Ga 50 (3 O)", "note": "Its form lies over another that a wider search found at its site. Its form is of a sort that in HSE06 is almost never as stable as charge +1, except in Ga-rich films with no In.", "r²SCAN": 19.8, "LAK": 21.6, "HSE06": 20.2}, {"member": "cell 3, site 71, Ga 48 (3 O)", "note": "Its form lies over another that a wider search found at its site. Its form is of a sort that in HSE06 is almost never as stable as charge +1, except in Ga-rich films with no In.", "r²SCAN": 13.0, "LAK": 14.0, "HSE06": 13.4}, {"member": "cell 4, site 114, Ga 46 (3 O)", "note": "Its form is shallow in r²SCAN, and may ionise in a larger cell. Its form lies over another that a wider search found at its site. Its form is of a sort that in HSE06 is almost never as stable as charge +1, except in Ga-rich films with no In.", "r²SCAN": 35.6, "LAK": 36.3, "HSE06": 36.6}, {"member": "cell 4, site 160, Ga 44 (3 O)", "note": "Its form lies over another that a wider search found at its site. Its form is of a sort that in HSE06 is almost never as stable as charge +1, except in Ga-rich films with no In.", "r²SCAN": 23.9, "LAK": 24.6, "HSE06": 24.5}, {"member": "cell 5, site 126, Ga 44 (3 O)", "note": "Its form is shallow in r²SCAN, and may ionise in a larger cell. Its form lies over another that a wider search found at its site. Its form is of a sort that in HSE06 is almost never as stable as charge +1, except in Ga-rich films with no In.", "r²SCAN": 10.2, "LAK": 9.6, "HSE06": 10.5}, {"member": "cell 5, site 99, Ga 53 (3 O)", "note": "Its form is shallow in r²SCAN, and may ionise in a larger cell. Its form leaves a lasting rearrangement of the film. Its form is of a sort that in HSE06 is almost never as stable as charge +1, except in Ga-rich films with no In.", "r²SCAN": 14.4, "LAK": 13.9, "HSE06": 14.4}, {"member": "cell 6, site 71, from a later search, Ga 42 (3 O)", "note": "Its form is shallow in r²SCAN, and may ionise in a larger cell. Its form is of a sort that in HSE06 is almost never as stable as charge +1, except in Ga-rich films with no In.", "r²SCAN": 26.4, "LAK": 27.2, "HSE06": 27.4}, {"member": "cell 6, site 84, Ga 55 (3 O)", "note": "Its form is shallow in r²SCAN, and may ionise in a larger cell. Its form lies over another that a wider search found at its site. Its form is of a sort that in HSE06 is almost never as stable as charge +1, except in Ga-rich films with no In.", "r²SCAN": 17.4, "LAK": 17.8, "HSE06": 18.0}, {"member": "cell 7, site 113, Ga 48 (3 O)", "note": "Its form lies over another that a wider search found at its site. Its form is of a sort that in HSE06 is almost never as stable as charge +1, except in Ga-rich films with no In.", "r²SCAN": 15.4, "LAK": 15.5, "HSE06": 15.8}, {"member": "cell 7, site 113, from a later search, Ga 48 (3 O)", "note": "Its form leaves a lasting rearrangement of the film. Its form is of a sort that in HSE06 is almost never as stable as charge +1, except in Ga-rich films with no In.", "r²SCAN": 10.1, "LAK": 11.1, "HSE06": 10.3}, {"member": "cell 7, site 115, Ga 47 (3 O)", "note": "Its form is shallow in r²SCAN, and may ionise in a larger cell. Its form lies over another that a wider search found at its site. Its form is of a sort that in HSE06 is almost never as stable as charge +1, except in Ga-rich films with no In. Its form relaxes to another structure in HSE06.", "r²SCAN": 24.3, "LAK": 26.4, "HSE06": 25.5}], "agreement": {"margin": 0.2, "all methods": {"on_each_member's_sign": {"agree": 14, "disagree": 0}, "on_each_pair's_order": {"agree": 88, "disagree": 0, "too_close_to_tell": 3}}, "LAK against r²SCAN": {"on_each_member's_sign": {"agree": 14, "disagree": 0}, "on_each_pair's_order": {"agree": 88, "disagree": 0, "too_close_to_tell": 3}, "mean_difference": 0.821, "mean_absolute_difference_as_percent_of_the_mean_size": 5.2, "mean_absolute_difference_in_changes_between_members_as_percent_of_their_mean_size": 12.9}, "HSE06 against r²SCAN": {"on_each_member's_sign": {"agree": 14, "disagree": 0}, "on_each_pair's_order": {"agree": 89, "disagree": 0, "too_close_to_tell": 2}, "mean_difference": 0.593, "mean_absolute_difference_as_percent_of_the_mean_size": 3.1, "mean_absolute_difference_in_changes_between_members_as_percent_of_their_mean_size": 5.6}}}, {"quantity": "the size of ⁶⁷Zn's C_Q at the nearest metal to an H on metal at charge +1, in MHz", "methods_and_checks": ["Plane-wave PAW DFT in VASP 6.6.1, with the potentials In_d, Ga_d_GW, Zn, O and H, at 450 eV, in a periodic amorphous cell of about 72 metal atoms, made self-consistent at the one k-point (¼, ¼, ¼). Each run begins with a rough one in PBEsol, which in a charged cell gives a BRMIX warning, as it starts from neutral atoms. Every run is a single point at a structure that r²SCAN relaxed in our DFT code, in a cell that a learned potential had quenched. A defect's structure is a minimum from a search about one site. It needn't be the lowest there, nor its charge the stable one. The cell has one defect for about 100 O, and a uniform background cancels any charge. Its O are matched to the perfect film's by the least movement, which also names any vacant site, and a distance from the defect is from the nearest of that site and its H. r²SCAN and LAK are meta-GGAs, and HSE06 is a screened hybrid. A quadrupole coupling, as NMR sees it, is C_Q = eQV_zz/h, where V_zz is the largest principal value in size of the electric field gradient at the nucleus, with the atoms at rest and no spin. η is that tensor's asymmetry, from 0 to 1, and near 1 the sign of C_Q means little. Q is 2.85783 for ²H, −25.58 for ¹⁷O, 772 for ¹¹⁵In, 107 for ⁷¹Ga and 122 for ⁶⁷Zn, in mb (Pyykkö, Mol. Phys. 116, 1328, 2018), the last good to 8%. The cores are frozen, so their polarisation is left out. The atoms described are any H, any hydroxyl's O, the nearest metal to any H on metal and, where electrons are trapped, the nearby metal or pair of metals whose spheres gain most s electrons in r²SCAN. Beside an H, those must also match the metals that hold the electrons in our DFT code. If that leaves no O or no metal, the most changed one is added, which is that within 4 Å whose 1s level the defect moves most, up or down. In, Ga and Zn count as bonded to O within 2.65, 2.35 and 2.5 Å, and to H within 2.45, 2.2 and 2.25, and H to O within 1.3. Against PySCF's r²SCAN with all electrons in 11 small molecules, the gradients at In, Ga and Zn were on average 10 to 12% too small with the usual potentials, and 2 to 4% with semicore ones, which free the next s and p shells. With either they were about 4% too small at O, and 3% too large at H. In four cells of amorphous InGaZnO₄, semicore potentials raised In's by 10%, Ga's by 9% and Zn's by 4%. No value here is corrected for that. In five defects' cells with the usual potentials, a cutoff of 600 eV or four k-points moved an element's in r²SCAN by under 1% on average. No larger cell was tried, and no second code has repeated a film. Against seven measured couplings of Zn, Ga and O in crystalline oxides and hydroxides, r²SCAN's median miss was 20%, which misses our bar of 15%, LAK's 20% and HSE06's 18%. r²SCAN's were 20 to 26% too small at three Ga, 43% at the one Zn, and up to 17% too large at three O. With semicore potentials, which we tried afterwards, its median miss was 18%. We found none at In or H, or in a film."], "members": [{"member": "cell 2, site 159, Zn 65 (3 O and 1 H)", "r²SCAN": 31.2, "LAK": 31.8, "HSE06": 31.7}, {"member": "cell 3, site 118, Zn 59 (4 O and 1 H)", "r²SCAN": 16.8, "LAK": 16.9, "HSE06": 16.7}, {"member": "cell 4, site 144, Zn 57 (3 O and 1 H)", "r²SCAN": 21.5, "LAK": 21.7, "HSE06": 21.8}, {"member": "cell 6, site 152, Zn 68 (3 O and 1 H)", "r²SCAN": 8.9, "LAK": 9.0, "HSE06": 8.9}, {"member": "cell 8, site 108, Zn 65 (4 O and 1 H)", "r²SCAN": 12.2, "LAK": 13.0, "HSE06": 13.1}, {"member": "cell 8, site 110, Zn 69 (3 O and 1 H)", "r²SCAN": 22.6, "LAK": 22.7, "HSE06": 23.4}], "agreement": {"margin": 0.2, "all methods": {"on_each_member's_sign": {"agree": 6, "disagree": 0}, "on_each_pair's_order": {"agree": 15, "disagree": 0}}, "LAK against r²SCAN": {"on_each_member's_sign": {"agree": 6, "disagree": 0}, "on_each_pair's_order": {"agree": 15, "disagree": 0}, "mean_difference": 0.317, "mean_absolute_difference_as_percent_of_the_mean_size": 1.7, "mean_absolute_difference_in_changes_between_members_as_percent_of_their_mean_size": 3.5}, "HSE06 against r²SCAN": {"on_each_member's_sign": {"agree": 6, "disagree": 0}, "on_each_pair's_order": {"agree": 15, "disagree": 0}, "mean_difference": 0.4, "mean_absolute_difference_as_percent_of_the_mean_size": 2.3, "mean_absolute_difference_in_changes_between_members_as_percent_of_their_mean_size": 5.2}}}, {"quantity": "the size of ⁶⁷Zn's C_Q at a metal with a share of the trapped electrons at charge −1 (with two electrons trapped on metals), in MHz", "methods_and_checks": ["Plane-wave PAW DFT in VASP 6.6.1, with the potentials In_d, Ga_d_GW, Zn, O and H, at 450 eV, in a periodic amorphous cell of about 72 metal atoms, made self-consistent at the one k-point (¼, ¼, ¼). Each run begins with a rough one in PBEsol, which in a charged cell gives a BRMIX warning, as it starts from neutral atoms. Every run is a single point at a structure that r²SCAN relaxed in our DFT code, in a cell that a learned potential had quenched. A defect's structure is a minimum from a search about one site. It needn't be the lowest there, nor its charge the stable one. The cell has one defect for about 100 O, and a uniform background cancels any charge. Its O are matched to the perfect film's by the least movement, which also names any vacant site, and a distance from the defect is from the nearest of that site and its H. r²SCAN and LAK are meta-GGAs, and HSE06 is a screened hybrid. A quadrupole coupling, as NMR sees it, is C_Q = eQV_zz/h, where V_zz is the largest principal value in size of the electric field gradient at the nucleus, with the atoms at rest and no spin. η is that tensor's asymmetry, from 0 to 1, and near 1 the sign of C_Q means little. Q is 2.85783 for ²H, −25.58 for ¹⁷O, 772 for ¹¹⁵In, 107 for ⁷¹Ga and 122 for ⁶⁷Zn, in mb (Pyykkö, Mol. Phys. 116, 1328, 2018), the last good to 8%. The cores are frozen, so their polarisation is left out. The atoms described are any H, any hydroxyl's O, the nearest metal to any H on metal and, where electrons are trapped, the nearby metal or pair of metals whose spheres gain most s electrons in r²SCAN. Beside an H, those must also match the metals that hold the electrons in our DFT code. If that leaves no O or no metal, the most changed one is added, which is that within 4 Å whose 1s level the defect moves most, up or down. In, Ga and Zn count as bonded to O within 2.65, 2.35 and 2.5 Å, and to H within 2.45, 2.2 and 2.25, and H to O within 1.3. Against PySCF's r²SCAN with all electrons in 11 small molecules, the gradients at In, Ga and Zn were on average 10 to 12% too small with the usual potentials, and 2 to 4% with semicore ones, which free the next s and p shells. With either they were about 4% too small at O, and 3% too large at H. In four cells of amorphous InGaZnO₄, semicore potentials raised In's by 10%, Ga's by 9% and Zn's by 4%. No value here is corrected for that. In five defects' cells with the usual potentials, a cutoff of 600 eV or four k-points moved an element's in r²SCAN by under 1% on average. No larger cell was tried, and no second code has repeated a film. Against seven measured couplings of Zn, Ga and O in crystalline oxides and hydroxides, r²SCAN's median miss was 20%, which misses our bar of 15%, LAK's 20% and HSE06's 18%. r²SCAN's were 20 to 26% too small at three Ga, 43% at the one Zn, and up to 17% too large at three O. With semicore potentials, which we tried afterwards, its median miss was 18%. We found none at In or H, or in a film."], "members": [{"member": "cell 3, site 118, from a later search, Zn 69 (2 O and 1 H)", "note": "Its form is shallow in r²SCAN, and may ionise in a larger cell. Its form leaves a lasting rearrangement of the film. Its form is of a sort that in HSE06 is almost never as stable as charge +1, except in Ga-rich films with no In.", "r²SCAN": 13.6, "LAK": 14.4, "HSE06": 14.9}, {"member": "cell 4, site 114, Zn 67 (3 O)", "note": "Its form is shallow in r²SCAN, and may ionise in a larger cell. Its form lies over another that a wider search found at its site. Its form is of a sort that in HSE06 is almost never as stable as charge +1, except in Ga-rich films with no In.", "r²SCAN": 35.4, "LAK": 36.0, "HSE06": 36.7}, {"member": "cell 4, site 144, Zn 56 (3 O)", "note": "Its form is shallow in r²SCAN, and may ionise in a larger cell. Its form lies over another that a wider search found at its site. Its form is of a sort that in HSE06 is almost never as stable as charge +1, except in Ga-rich films with no In.", "r²SCAN": 19.5, "LAK": 20.2, "HSE06": 20.2}, {"member": "cell 4, site 144, Zn 57 (2 O)", "note": "Its form is shallow in r²SCAN, and may ionise in a larger cell. Its form lies over another that a wider search found at its site. Its form is of a sort that in HSE06 is almost never as stable as charge +1, except in Ga-rich films with no In.", "r²SCAN": 37.0, "LAK": 38.0, "HSE06": 37.9}, {"member": "cell 8, site 108, from a later search, Zn 65 (3 O)", "note": "Its form is shallow in r²SCAN, and may ionise in a larger cell. Its form is of a sort that in HSE06 is almost never as stable as charge +1, except in Ga-rich films with no In.", "r²SCAN": 11.4, "LAK": 12.1, "HSE06": 12.5}], "agreement": {"margin": 0.2, "all methods": {"on_each_member's_sign": {"agree": 5, "disagree": 0}, "on_each_pair's_order": {"agree": 10, "disagree": 0}}, "LAK against r²SCAN": {"on_each_member's_sign": {"agree": 5, "disagree": 0}, "on_each_pair's_order": {"agree": 10, "disagree": 0}, "mean_difference": 0.76, "mean_absolute_difference_as_percent_of_the_mean_size": 3.3, "mean_absolute_difference_in_changes_between_members_as_percent_of_their_mean_size": 1.2}, "HSE06 against r²SCAN": {"on_each_member's_sign": {"agree": 5, "disagree": 0}, "on_each_pair's_order": {"agree": 10, "disagree": 0}, "mean_difference": 1.06, "mean_absolute_difference_as_percent_of_the_mean_size": 4.5, "mean_absolute_difference_in_changes_between_members_as_percent_of_their_mean_size": 2.2}}}]}